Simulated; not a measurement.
{"material": "Ge in Rh at 850 K", "family": "solutes at the grain boundaries of liners, plugs and other chip metals", "design": {"metal": "Rh", "solute": "Ge", "kelvin": 850}, "subject": "A solute's segregation to high-angle grain boundaries of a metal", "method": "The DFT code: r²SCAN with PAW at 420 eV and Gaussian smearing of 0.2 eV, extrapolated to none, with spin where the host is Co, and a starting spin on solutes that may keep one. One solute lies in a crystal of 96 to 128 atoms, or at one of three high-angle boundaries in a periodic bicrystal of 80 to 112. The learned potential PET-OMat (or PET-MAD, for Ti, and for O and F in Co, Mo and W) picks up to four sites at each, and DFT relaxes them. The boundaries' widths, the harmonic vibrations and the thermal expansion come from such a potential. White and Coghlan's isotherm combines the sites. Each energy is corrected, from DFT's stress, for the strain that the cell would release if the grain could swell or the boundary widen. The boundary's stiffness is the potential's.", "check_against_measurements": {"summary": "No usable free energy of one solute was found measured in any of these metals, so the checks are on others. On fourteen pairs in Cu, Ni, Al, Pt and Nb, the change between two solutes was 0.28 eV off, against 0.46 for predicting no change, and on ten in Fe it was 0.55 against 0.35, mostly since P and S were 1.1 and 0.7 eV too strong, with nearly every large change in the right direction. The measured values were about 0.6 of ours, so the error grows with the strength. Four pairs in hcp metals were checked, which is too few for a verdict. Ca and Y in Mg (−0.37 and −0.25 eV) were near the −0.32 and −0.27 that we derived from single boundaries' profiles (Mouhib 2024, whose own value from the peak is about −0.16, and Robson 2016). Co and Cr in Zr were too strong by 1.2 and 0.5 eV, against tracer diffusion's −0.07 and 0 (Corvalán Moya 2007), and the cause is unchecked. In an as-grown Ru film, which needn't be at equilibrium, one impurity that segregates in our calculation wasn't enriched at the boundaries (Wang and co-workers). Nothing checks the deepest site or the added volume, and the clean boundaries' energies, which the reports print, failed a check against hot metals, by threefold in W and Mo.", "properties": {"free energy of segregation to the boundaries": {"bar": "unchecked", "least_change_taken_as_resolved": "0.7 eV"}}, "failed": {"a clean boundary's energy": "an error in a change of 0.60 in the logarithm, against a bar of 0.30 and 0.50 for predicting no change"}}, "limits": "Three ordered boundaries stand for a polycrystal's. The sites fill independently, so solutes neither attract nor repel one another, beyond their own images 5 to 10 Å away. Whether the solute would dissolve or precipitate isn't tested. A site is set aside if the boundary rebuilds around it and stays so without the solute. In the small cell one grain can slide about 1 Å towards a solute. Such sites are kept, and their number is rough. A solute with no preference comes out near −0.05 eV, since the sites that are counted can make several monolayers. The boundaries in Ti, hcp Co and Au include twins or other boundaries of low energy, since some that are more general rebuild in the potential. r²SCAN in the DFT code gives hcp Co a fault of −75 mJ/m², against a measured 27 (Korner 1983), and magnetises Pd, which is held nonmagnetic here. The causes are unchecked. A solute with spin starts from one state in each cell, and no lower one is sought. In test cells of non-magnetic metals, of which only Cu's had a grain boundary, other starts lowered none by more than 0.13 eV, except Co in Au (0.7 eV). At the twist boundaries of Ti and hcp Co, the k-mesh lacks some of the cell's symmetry along its long axis, which the DFT code may warn of. The effect wasn't measured.", "values": [{"property": "volume that one dissolved atom adds", "value": 0.306, "unit": "Å³"}, {"property": "free energy of segregation to the boundaries", "value": -0.598, "unit": "eV"}, {"property": "segregation energy at the deepest site that was calculated", "value": -0.888, "unit": "eV"}], "free_energy_of_segregation_eV_by_kelvin": {"400": -0.659, "500": -0.642, "600": -0.628, "700": -0.615, "800": -0.604, "900": -0.594}, "report": "Rh is fcc here, with a = 3.800 Å and a bulk modulus of 282 GPa.\nIn the grain, Ge (in place of one Rh, 12 neighbours at 2.68 Å and the next at 3.80) changes the volume by +0.31 Å³, or +2% of one Rh atom's. The learned potential PET-OMat relaxed that cell, and r²SCAN relaxed it further.\nThe energy to move one Ge from the grain to each site, without vibrations, so that a negative one attracts it. The learned potential PET-OMat picked and first relaxed these sites, and r²SCAN in the DFT code relaxed them further wherever its forces asked for that. A site's number names a place in that clean boundary, and is the same for every solute in this metal. Its count can take in other sites that are nearly alike.\n  Σ5(210) tilt, clean 1.48 J/m² at 0 K:\n    -0.89 eV, counted as 6.2 sites/nm² (in place of one Rh, 0.1 Å from site 1, with like sites only 2.37 Å apart, 10 neighbours at 2.35–2.93 Å and the next at 3.59)\n    -0.82 eV, counted as 6.2 sites/nm² (in place of one Rh, 0.1 Å from site 1, with like sites only 2.37 Å apart, 10 neighbours at 2.35–2.92 Å and the next at 3.56)\n    -0.38 eV, counted as 6.2 sites/nm² (interstitial, 11 neighbours at 2.31–3.18 Å and the next at 3.73)\n  Σ9(221) tilt, clean 1.19 J/m² at 0 K:\n    -0.38 eV, counted as 9.2 sites/nm² (in place of one Rh, 0.0 Å from site 1, with like sites only 2.69 Å apart, 10 neighbours at 2.44–2.72 Å and the next at 3.70)\n    -0.26 eV, counted as 9.2 sites/nm² (in place of one Rh, 0.1 Å from site 2, with like sites only 2.69 Å apart, 10 neighbours at 2.45–2.83 Å and the next at 3.37)\n    -0.10 eV, counted as 9.2 sites/nm² (in place of one Rh, 0.0 Å from site 4, with like sites only 2.69 Å apart, 11 neighbours at 2.60–2.74 Å and the next at 3.72)\n  Σ5(100) twist, clean 1.22 J/m² at 0 K:\n    -0.58 eV, counted as 22.2 sites/nm² (in place of one Rh, 0.1 Å from site 1, with like sites only 2.46 Å apart, 10 neighbours at 2.41–2.78 Å and the next at 3.56)\n    -0.10 eV, counted as 22.2 sites/nm² (in place of one Rh, 0.0 Å from site 3, with like sites only 2.67 Å apart, 12 neighbours at 2.61–2.79 Å and the next at 3.74)\n    -0.07 eV, counted as 5.5 sites/nm² (in place of one Rh, 0.0 Å from site 2, 12 neighbours at 2.74–2.81 Å and the next at 3.79)\nTo the three boundaries together, at 850 K and a quarter of a monolayer, the free energy of segregation is -0.60 eV. It would be -0.67 without the vibrations and thermal expansion, which are the learned potential's, on the structures that it relaxed.\nThe isotherm gives every solute a lone atom's energy, even on neighbouring sites. If only every second one could fill where like sites are marked as close, and no site but those listed, the free energy would be -0.53 eV.", "cells": [{"cell": "clean grain", "k_mesh": [6, 6, 6], "energy_eV": -692849.3279165209, "stress_GPa": [[-0.2297, 0.0, -0.0], [0.0, -0.2297, 0.0], [-0.0, 0.0, -0.2297]], "total_site_moment_bohr_magnetons": 0.0, "start_made_by": "the ideal lattice", "start_angstrom": {"symbols": ["Rh", "Rh", "Rh", "Rh", "Rh", "Rh", "Rh", "Rh", "Rh", "Rh", "Rh", "Rh", "Rh", "Rh", "Rh", "Rh", "Rh", "Rh", "Rh", "Rh", "Rh", "Rh", "Rh", "Rh", "Rh", "Rh", "Rh", "Rh", "Rh", "Rh", "Rh", "Rh", "Rh", "Rh", "Rh", "Rh", "Rh", "Rh", "Rh", "Rh", "Rh", "Rh", "Rh", "Rh", "Rh", "Rh", "Rh", "Rh", "Rh", "Rh", "Rh", "Rh", "Rh", "Rh", "Rh", "Rh", "Rh", "Rh", "Rh", "Rh", "Rh", "Rh", "Rh", "Rh", "Rh", "Rh", "Rh", "Rh", "Rh", "Rh", "Rh", "Rh", "Rh", "Rh", "Rh", "Rh", "Rh", "Rh", "Rh", "Rh", "Rh", "Rh", "Rh", "Rh", "Rh", "Rh", "Rh", "Rh", "Rh", "Rh", "Rh", "Rh", "Rh", "Rh", "Rh", "Rh", "Rh", "Rh", "Rh", "Rh", "Rh", "Rh", "Rh", "Rh", "Rh", "Rh", "Rh", "Rh"], "cell": [[11.3991, 0.0, 0.0], [0.0, 11.3991, 0.0], [0.0, 0.0, 11.3991]], "positions": [[0.0, 0.0, 0.0], [0.0, 1.89985, 1.89985], [1.89985, 0.0, 1.89985], [1.89985, 1.89985, 0.0], [0.0, 0.0, 3.7997], [0.0, 1.89985, 5.69955], [1.89985, 0.0, 5.69955], [1.89985, 1.89985, 3.7997], [0.0, 0.0, 7.5994], [0.0, 1.89985, 9.49925], [1.89985, 0.0, 9.49925], [1.89985, 1.89985, 7.5994], [0.0, 3.7997, 0.0], [0.0, 5.69955, 1.89985], [1.89985, 3.7997, 1.89985], [1.89985, 5.69955, 0.0], [0.0, 3.7997, 3.7997], [0.0, 5.69955, 5.69955], [1.89985, 3.7997, 5.69955], [1.89985, 5.69955, 3.7997], [0.0, 3.7997, 7.5994], [0.0, 5.69955, 9.49925], [1.89985, 3.7997, 9.49925], [1.89985, 5.69955, 7.5994], [0.0, 7.5994, 0.0], [0.0, 9.49925, 1.89985], [1.89985, 7.5994, 1.89985], [1.89985, 9.49925, 0.0], [0.0, 7.5994, 3.7997], [0.0, 9.49925, 5.69955], [1.89985, 7.5994, 5.69955], [1.89985, 9.49925, 3.7997], [0.0, 7.5994, 7.5994], [0.0, 9.49925, 9.49925], [1.89985, 7.5994, 9.49925], [1.89985, 9.49925, 7.5994], [3.7997, 0.0, 0.0], [3.7997, 1.89985, 1.89985], [5.69955, 0.0, 1.89985], [5.69955, 1.89985, 0.0], [3.7997, 0.0, 3.7997], [3.7997, 1.89985, 5.69955], [5.69955, 0.0, 5.69955], [5.69955, 1.89985, 3.7997], [3.7997, 0.0, 7.5994], [3.7997, 1.89985, 9.49925], [5.69955, 0.0, 9.49925], [5.69955, 1.89985, 7.5994], [3.7997, 3.7997, 0.0], [3.7997, 5.69955, 1.89985], [5.69955, 3.7997, 1.89985], [5.69955, 5.69955, 0.0], [3.7997, 3.7997, 3.7997], [3.7997, 5.69955, 5.69955], [5.69955, 3.7997, 5.69955], [5.69955, 5.69955, 3.7997], [3.7997, 3.7997, 7.5994], [3.7997, 5.69955, 9.49925], [5.69955, 3.7997, 9.49925], [5.69955, 5.69955, 7.5994], [3.7997, 7.5994, 0.0], [3.7997, 9.49925, 1.89985], [5.69955, 7.5994, 1.89985], [5.69955, 9.49925, 0.0], [3.7997, 7.5994, 3.7997], [3.7997, 9.49925, 5.69955], [5.69955, 7.5994, 5.69955], [5.69955, 9.49925, 3.7997], [3.7997, 7.5994, 7.5994], [3.7997, 9.49925, 9.49925], [5.69955, 7.5994, 9.49925], [5.69955, 9.49925, 7.5994], [7.5994, 0.0, 0.0], [7.5994, 1.89985, 1.89985], [9.49925, 0.0, 1.89985], [9.49925, 1.89985, 0.0], [7.5994, 0.0, 3.7997], [7.5994, 1.89985, 5.69955], [9.49925, 0.0, 5.69955], [9.49925, 1.89985, 3.7997], [7.5994, 0.0, 7.5994], [7.5994, 1.89985, 9.49925], [9.49925, 0.0, 9.49925], [9.49925, 1.89985, 7.5994], [7.5994, 3.7997, 0.0], [7.5994, 5.69955, 1.89985], [9.49925, 3.7997, 1.89985], [9.49925, 5.69955, 0.0], [7.5994, 3.7997, 3.7997], [7.5994, 5.69955, 5.69955], [9.49925, 3.7997, 5.69955], [9.49925, 5.69955, 3.7997], [7.5994, 3.7997, 7.5994], [7.5994, 5.69955, 9.49925], [9.49925, 3.7997, 9.49925], [9.49925, 5.69955, 7.5994], [7.5994, 7.5994, 0.0], [7.5994, 9.49925, 1.89985], [9.49925, 7.5994, 1.89985], [9.49925, 9.49925, 0.0], [7.5994, 7.5994, 3.7997], [7.5994, 9.49925, 5.69955], [9.49925, 7.5994, 5.69955], [9.49925, 9.49925, 3.7997], [7.5994, 7.5994, 7.5994], [7.5994, 9.49925, 9.49925], [9.49925, 7.5994, 9.49925], [9.49925, 9.49925, 7.5994]]}, "relaxed_by_dft_angstrom": {"symbols": ["Rh", "Rh", "Rh", "Rh", "Rh", "Rh", "Rh", "Rh", "Rh", "Rh", "Rh", "Rh", "Rh", "Rh", "Rh", "Rh", "Rh", "Rh", "Rh", "Rh", "Rh", "Rh", "Rh", "Rh", "Rh", "Rh", "Rh", "Rh", "Rh", "Rh", "Rh", "Rh", "Rh", "Rh", "Rh", "Rh", "Rh", "Rh", "Rh", "Rh", "Rh", "Rh", "Rh", "Rh", "Rh", "Rh", "Rh", "Rh", "Rh", "Rh", "Rh", "Rh", "Rh", "Rh", "Rh", "Rh", "Rh", "Rh", "Rh", "Rh", "Rh", "Rh", "Rh", "Rh", "Rh", "Rh", "Rh", "Rh", "Rh", "Rh", "Rh", "Rh", "Rh", "Rh", "Rh", "Rh", "Rh", "Rh", "Rh", "Rh", "Rh", "Rh", "Rh", "Rh", "Rh", "Rh", "Rh", "Rh", "Rh", "Rh", "Rh", "Rh", "Rh", "Rh", "Rh", "Rh", "Rh", "Rh", "Rh", "Rh", "Rh", "Rh", "Rh", "Rh", "Rh", "Rh", "Rh", "Rh"], "cell": [[11.3991, 0.0, 0.0], [0.0, 11.3991, 0.0], [0.0, 0.0, 11.3991]], "positions": [[-0.0, -0.0, -0.0], [-0.0, 1.89985, 1.89985], [1.89985, -0.0, 1.89985], [1.89985, 1.89985, -0.0], [-0.0, -0.0, 3.7997], [-0.0, 1.89985, 5.69955], [1.89985, -0.0, 5.69955], [1.89985, 1.89985, 3.7997], [-0.0, -0.0, 7.5994], [-0.0, 1.89985, 9.49925], [1.89985, -0.0, 9.49925], [1.89985, 1.89985, 7.5994], [-0.0, 3.7997, -0.0], [-0.0, 5.69955, 1.89985], [1.89985, 3.7997, 1.89985], [1.89985, 5.69955, -0.0], [-0.0, 3.7997, 3.7997], [-0.0, 5.69955, 5.69955], [1.89985, 3.7997, 5.69955], [1.89985, 5.69955, 3.7997], [-0.0, 3.7997, 7.5994], [-0.0, 5.69955, 9.49925], [1.89985, 3.7997, 9.49925], [1.89985, 5.69955, 7.5994], [-0.0, 7.5994, -0.0], [-0.0, 9.49925, 1.89985], [1.89985, 7.5994, 1.89985], [1.89985, 9.49925, -0.0], [-0.0, 7.5994, 3.7997], [-0.0, 9.49925, 5.69955], [1.89985, 7.5994, 5.69955], [1.89985, 9.49925, 3.7997], [-0.0, 7.5994, 7.5994], [-0.0, 9.49925, 9.49925], [1.89985, 7.5994, 9.49925], [1.89985, 9.49925, 7.5994], [3.7997, -0.0, -0.0], [3.7997, 1.89985, 1.89985], [5.69955, -0.0, 1.89985], [5.69955, 1.89985, -0.0], [3.7997, -0.0, 3.7997], [3.7997, 1.89985, 5.69955], [5.69955, -0.0, 5.69955], [5.69955, 1.89985, 3.7997], [3.7997, -0.0, 7.5994], [3.7997, 1.89985, 9.49925], [5.69955, -0.0, 9.49925], [5.69955, 1.89985, 7.5994], [3.7997, 3.7997, -0.0], [3.7997, 5.69955, 1.89985], [5.69955, 3.7997, 1.89985], [5.69955, 5.69955, -0.0], [3.7997, 3.7997, 3.7997], [3.7997, 5.69955, 5.69955], [5.69955, 3.7997, 5.69955], [5.69955, 5.69955, 3.7997], [3.7997, 3.7997, 7.5994], [3.7997, 5.69955, 9.49925], [5.69955, 3.7997, 9.49925], [5.69955, 5.69955, 7.5994], [3.7997, 7.5994, -0.0], [3.7997, 9.49925, 1.89985], [5.69955, 7.5994, 1.89985], [5.69955, 9.49925, -0.0], [3.7997, 7.5994, 3.7997], [3.7997, 9.49925, 5.69955], [5.69955, 7.5994, 5.69955], [5.69955, 9.49925, 3.7997], [3.7997, 7.5994, 7.5994], [3.7997, 9.49925, 9.49925], [5.69955, 7.5994, 9.49925], [5.69955, 9.49925, 7.5994], [7.5994, -0.0, -0.0], [7.5994, 1.89985, 1.89985], [9.49925, -0.0, 1.89985], [9.49925, 1.89985, -0.0], [7.5994, -0.0, 3.7997], [7.5994, 1.89985, 5.69955], [9.49925, -0.0, 5.69955], [9.49925, 1.89985, 3.7997], [7.5994, -0.0, 7.5994], [7.5994, 1.89985, 9.49925], [9.49925, -0.0, 9.49925], [9.49925, 1.89985, 7.5994], [7.5994, 3.7997, -0.0], [7.5994, 5.69955, 1.89985], [9.49925, 3.7997, 1.89985], [9.49925, 5.69955, -0.0], [7.5994, 3.7997, 3.7997], [7.5994, 5.69955, 5.69955], [9.49925, 3.7997, 5.69955], [9.49925, 5.69955, 3.7997], [7.5994, 3.7997, 7.5994], [7.5994, 5.69955, 9.49925], [9.49925, 3.7997, 9.49925], [9.49925, 5.69955, 7.5994], [7.5994, 7.5994, -0.0], [7.5994, 9.49925, 1.89985], [9.49925, 7.5994, 1.89985], [9.49925, 9.49925, -0.0], [7.5994, 7.5994, 3.7997], [7.5994, 9.49925, 5.69955], [9.49925, 7.5994, 5.69955], [9.49925, 9.49925, 3.7997], [7.5994, 7.5994, 7.5994], [7.5994, 9.49925, 9.49925], [9.49925, 7.5994, 9.49925], [9.49925, 9.49925, 7.5994]]}}, {"cell": "grain with one Ge", "site": "in place of one Rh, 12 neighbours at 2.68 Å and the next at 3.80", "energy_from_the_grain_eV": 0.0, "k_mesh": [6, 6, 6], "energy_eV": -690737.7851975854, "stress_GPa": [[-0.2879, 0.0, -0.0], [0.0, -0.2879, -0.0], [-0.0, -0.0, -0.2879]], "total_site_moment_bohr_magnetons": 0.0, "start_made_by": "relaxation in the learned potential PET-OMat", "start_angstrom": {"symbols": ["Ge", "Rh", "Rh", "Rh", "Rh", "Rh", "Rh", "Rh", "Rh", "Rh", "Rh", "Rh", "Rh", "Rh", "Rh", "Rh", "Rh", "Rh", "Rh", "Rh", "Rh", "Rh", "Rh", "Rh", "Rh", "Rh", "Rh", "Rh", "Rh", "Rh", "Rh", "Rh", "Rh", "Rh", "Rh", "Rh", "Rh", "Rh", "Rh", "Rh", "Rh", "Rh", "Rh", "Rh", "Rh", "Rh", "Rh", "Rh", "Rh", "Rh", "Rh", "Rh", "Rh", "Rh", "Rh", "Rh", "Rh", "Rh", "Rh", "Rh", "Rh", "Rh", "Rh", "Rh", "Rh", "Rh", "Rh", "Rh", "Rh", "Rh", "Rh", "Rh", "Rh", "Rh", "Rh", "Rh", "Rh", "Rh", "Rh", "Rh", "Rh", "Rh", "Rh", "Rh", "Rh", "Rh", "Rh", "Rh", "Rh", "Rh", "Rh", "Rh", "Rh", "Rh", "Rh", "Rh", "Rh", "Rh", "Rh", "Rh", "Rh", "Rh", "Rh", "Rh", "Rh", "Rh", "Rh", "Rh"], "cell": [[11.3991, 0.0, 0.0], [0.0, 11.3991, 0.0], [0.0, 0.0, 11.3991]], "positions": [[0.001142, 0.002503, 0.005775], [0.001142, 1.90321, 1.906482], [1.901848, 0.002503, 1.906482], [1.901848, 1.90321, 0.005775], [0.001142, 0.002503, 3.805153], [0.001142, 1.903381, 5.705325], [1.90202, 0.002503, 5.705325], [1.902044, 1.903406, 3.805486], [0.001142, 0.002503, 7.605497], [0.001142, 1.90321, 9.504168], [1.901848, 0.002503, 9.504168], [1.902044, 1.903406, 7.605164], [0.001142, 3.801881, 0.005775], [0.001142, 5.702053, 1.906653], [1.902044, 3.802214, 1.906677], [1.90202, 5.702053, 0.005775], [0.001142, 3.807628, 3.8109], [0.001142, 5.702053, 5.705325], [1.904156, 3.802996, 5.705325], [1.904156, 5.702053, 3.806268], [0.001142, 3.807628, 7.59975], [0.001142, 5.702053, 9.503997], [1.902044, 3.802214, 9.503973], [1.904156, 5.702053, 7.604382], [0.001142, 7.602226, 0.005775], [0.001142, 9.500896, 1.906482], [1.902044, 7.601893, 1.906677], [1.901848, 9.500896, 0.005775], [0.001142, 7.596478, 3.8109], [0.001142, 9.500725, 5.705325], [1.904156, 7.60111, 5.705325], [1.902044, 9.500701, 3.805486], [0.001142, 7.596478, 7.59975], [0.001142, 9.500896, 9.504168], [1.902044, 7.601893, 9.503973], [1.902044, 9.500701, 7.605164], [3.800519, 0.002503, 0.005775], [3.800852, 1.903406, 1.906677], [5.700692, 0.002503, 1.906653], [5.700692, 1.903381, 0.005775], [3.806267, 0.002503, 3.8109], [3.801635, 1.905517, 5.705325], [5.700692, 0.002503, 5.705325], [5.700692, 1.905517, 3.806268], [3.806267, 0.002503, 7.59975], [3.800852, 1.903406, 9.503973], [5.700692, 0.002503, 9.503997], [5.700692, 1.905517, 7.604382], [3.806267, 3.807628, 0.005775], [3.801635, 5.702053, 1.908789], [5.700692, 3.802996, 1.908789], [5.700692, 5.702053, 0.005775], [3.800128, 3.801489, 3.804761], [3.802327, 5.702053, 5.705325], [5.700692, 3.803689, 5.705325], [5.700692, 5.702053, 3.806961], [3.800128, 3.801489, 7.605889], [3.801635, 5.702053, 9.501861], [5.700692, 3.802996, 9.501861], [5.700692, 5.702053, 7.60369], [3.806267, 7.596478, 0.005775], [3.800852, 9.500701, 1.906677], [5.700692, 7.60111, 1.908789], [5.700692, 9.500725, 0.005775], [3.800128, 7.602617, 3.804761], [3.801635, 9.498589, 5.705325], [5.700692, 7.600418, 5.705325], [5.700692, 9.498589, 3.806268], [3.800128, 7.602617, 7.605889], [3.800852, 9.500701, 9.503973], [5.700692, 7.60111, 9.501861], [5.700692, 9.498589, 7.604382], [7.600864, 0.002503, 0.005775], [7.600531, 1.903406, 1.906677], [9.499535, 0.002503, 1.906482], [9.499535, 1.90321, 0.005775], [7.595117, 0.002503, 3.8109], [7.599749, 1.905517, 5.705325], [9.499364, 0.002503, 5.705325], [9.499339, 1.903406, 3.805486], [7.595117, 0.002503, 7.59975], [7.600531, 1.903406, 9.503973], [9.499535, 0.002503, 9.504168], [9.499339, 1.903406, 7.605164], [7.595117, 3.807628, 0.005775], [7.599749, 5.702053, 1.908789], [9.499339, 3.802214, 1.906677], [9.499364, 5.702053, 0.005775], [7.601256, 3.801489, 3.804761], [7.599056, 5.702053, 5.705325], [9.497228, 3.802996, 5.705325], [9.497228, 5.702053, 3.806268], [7.601256, 3.801489, 7.605889], [7.599749, 5.702053, 9.501861], [9.499339, 3.802214, 9.503973], [9.497228, 5.702053, 7.604382], [7.595117, 7.596478, 0.005775], [7.600531, 9.500701, 1.906677], [9.499339, 7.601893, 1.906677], [9.499535, 9.500896, 0.005775], [7.601256, 7.602617, 3.804761], [7.599749, 9.498589, 5.705325], [9.497228, 7.60111, 5.705325], [9.499339, 9.500701, 3.805486], [7.601256, 7.602617, 7.605889], [7.600531, 9.500701, 9.503973], [9.499339, 7.601893, 9.503973], [9.499339, 9.500701, 7.605164]]}, "relaxed_by_dft_angstrom": {"symbols": ["Ge", "Rh", "Rh", "Rh", "Rh", "Rh", "Rh", "Rh", "Rh", "Rh", "Rh", "Rh", "Rh", "Rh", "Rh", "Rh", "Rh", "Rh", "Rh", "Rh", "Rh", "Rh", "Rh", "Rh", "Rh", "Rh", "Rh", "Rh", "Rh", "Rh", "Rh", "Rh", "Rh", "Rh", "Rh", "Rh", "Rh", "Rh", "Rh", "Rh", "Rh", "Rh", "Rh", "Rh", "Rh", "Rh", "Rh", "Rh", "Rh", "Rh", "Rh", "Rh", "Rh", "Rh", "Rh", "Rh", "Rh", "Rh", "Rh", "Rh", "Rh", "Rh", "Rh", "Rh", "Rh", "Rh", "Rh", "Rh", "Rh", "Rh", "Rh", "Rh", "Rh", "Rh", "Rh", "Rh", "Rh", "Rh", "Rh", "Rh", "Rh", "Rh", "Rh", "Rh", "Rh", "Rh", "Rh", "Rh", "Rh", "Rh", "Rh", "Rh", "Rh", "Rh", "Rh", "Rh", "Rh", "Rh", "Rh", "Rh", "Rh", "Rh", "Rh", "Rh", "Rh", "Rh", "Rh", "Rh"], "cell": [[11.3991, 0.0, 0.0], [0.0, 11.3991, 0.0], [0.0, 0.0, 11.3991]], "positions": [[0.001142, 0.002503, 0.005775], [0.001142, 1.900059, 1.903331], [1.898697, 0.002503, 1.903331], [1.898697, 1.900059, 0.005775], [0.001142, 0.002503, 3.804215], [0.001142, 1.902343, 5.705325], [1.900982, 0.002503, 5.705325], [1.902241, 1.903603, 3.804375], [0.001142, 0.002503, 7.606435], [0.001142, 1.900059, 9.507319], [1.898697, 0.002503, 9.507319], [1.902241, 1.903603, 7.606275], [0.001142, 3.800943, 0.005775], [0.001142, 5.702053, 1.905615], [1.902241, 3.801103, 1.906875], [1.900982, 5.702053, 0.005775], [0.001142, 3.808773, 3.812044], [0.001142, 5.702053, 5.705325], [1.903502, 3.802542, 5.705325], [1.903502, 5.702053, 3.805814], [0.001142, 3.808773, 7.598606], [0.001142, 5.702053, 9.505035], [1.902241, 3.801103, 9.503775], [1.903502, 5.702053, 7.604836], [0.001142, 7.603163, 0.005775], [0.001142, 9.504048, 1.903331], [1.902241, 7.603003, 1.906875], [1.898697, 9.504048, 0.005775], [0.001142, 7.595334, 3.812044], [0.001142, 9.501763, 5.705325], [1.903502, 7.601564, 5.705325], [1.902241, 9.500504, 3.804375], [0.001142, 7.595334, 7.598606], [0.001142, 9.504048, 9.507319], [1.902241, 7.603003, 9.503775], [1.902241, 9.500504, 7.606275], [3.799582, 0.002503, 0.005775], [3.799742, 1.903603, 1.906875], [5.700692, 0.002503, 1.905615], [5.700692, 1.902343, 0.005775], [3.807411, 0.002503, 3.812044], [3.801181, 1.904864, 5.705325], [5.700692, 0.002503, 5.705325], [5.700692, 1.904864, 3.805814], [3.807411, 0.002503, 7.598606], [3.799742, 1.903603, 9.503775], [5.700692, 0.002503, 9.505035], [5.700692, 1.904864, 7.604836], [3.807411, 3.808773, 0.005775], [3.801181, 5.702053, 1.908135], [5.700692, 3.802542, 1.908135], [5.700692, 5.702053, 0.005775], [3.79953, 3.800891, 3.804163], [3.802304, 5.702053, 5.705325], [5.700692, 3.803665, 5.705325], [5.700692, 5.702053, 3.806937], [3.79953, 3.800891, 7.606487], [3.801181, 5.702053, 9.502515], [5.700692, 3.802542, 9.502515], [5.700692, 5.702053, 7.603713], [3.807411, 7.595334, 0.005775], [3.799742, 9.500504, 1.906875], [5.700692, 7.601564, 1.908135], [5.700692, 9.501763, 0.005775], [3.79953, 7.603215, 3.804163], [3.801181, 9.499243, 5.705325], [5.700692, 7.600441, 5.705325], [5.700692, 9.499243, 3.805814], [3.79953, 7.603215, 7.606487], [3.799742, 9.500504, 9.503775], [5.700692, 7.601564, 9.502515], [5.700692, 9.499243, 7.604836], [7.601802, 0.002503, 0.005775], [7.601641, 1.903603, 1.906875], [9.502686, 0.002503, 1.903331], [9.502686, 1.900059, 0.005775], [7.593972, 0.002503, 3.812044], [7.600203, 1.904864, 5.705325], [9.500402, 0.002503, 5.705325], [9.499142, 1.903603, 3.804375], [7.593972, 0.002503, 7.598606], [7.601641, 1.903603, 9.503775], [9.502686, 0.002503, 9.507319], [9.499142, 1.903603, 7.606275], [7.593972, 3.808773, 0.005775], [7.600203, 5.702053, 1.908135], [9.499142, 3.801103, 1.906875], [9.500402, 5.702053, 0.005775], [7.601854, 3.800891, 3.804163], [7.59908, 5.702053, 5.705325], [9.497881, 3.802542, 5.705325], [9.497881, 5.702053, 3.805814], [7.601854, 3.800891, 7.606487], [7.600203, 5.702053, 9.502515], [9.499142, 3.801103, 9.503775], [9.497881, 5.702053, 7.604836], [7.593972, 7.595334, 0.005775], [7.601641, 9.500504, 1.906875], [9.499142, 7.603003, 1.906875], [9.502686, 9.504048, 0.005775], [7.601854, 7.603215, 3.804163], [7.600203, 9.499243, 5.705325], [9.497881, 7.601564, 5.705325], [9.499142, 9.500504, 3.804375], [7.601854, 7.603215, 7.606487], [7.601641, 9.500504, 9.503775], [9.499142, 7.603003, 9.503775], [9.499142, 9.500504, 7.606275]]}}, {"cell": "clean Σ5(210) tilt boundary", "k_mesh": [4, 4, 2], "energy_eV": -564531.9694971903, "stress_GPa": [[2.7026, -0.0021, 0.0071], [-0.0021, 3.1722, 0.1587], [0.0071, 0.1587, -0.5658]], "total_site_moment_bohr_magnetons": 0.0, "start_made_by": "relaxation in the learned potential PET-OMat", "start_angstrom": {"symbols": ["Rh", "Rh", "Rh", "Rh", "Rh", "Rh", "Rh", "Rh", "Rh", "Rh", "Rh", "Rh", "Rh", "Rh", "Rh", "Rh", "Rh", "Rh", "Rh", "Rh", "Rh", "Rh", "Rh", "Rh", "Rh", "Rh", "Rh", "Rh", "Rh", "Rh", "Rh", "Rh", "Rh", "Rh", "Rh", "Rh", "Rh", "Rh", "Rh", "Rh", "Rh", "Rh", "Rh", "Rh", "Rh", "Rh", "Rh", "Rh", "Rh", "Rh", "Rh", "Rh", "Rh", "Rh", "Rh", "Rh", "Rh", "Rh", "Rh", "Rh", "Rh", "Rh", "Rh", "Rh", "Rh", "Rh", "Rh", "Rh", "Rh", "Rh", "Rh", "Rh", "Rh", "Rh", "Rh", "Rh", "Rh", "Rh", "Rh", "Rh", "Rh", "Rh", "Rh", "Rh", "Rh", "Rh", "Rh", "Rh"], "cell": [[7.5994, 0.0, 0.0], [0.0, 8.496387, -0.0], [1.89985, 0.849639, 19.427952]], "positions": [[7.596911, 0.836506, 15.005157], [1.896369, 2.531126, 16.192965], [7.596736, 4.255372, 16.850908], [7.596202, 1.684321, 17.705224], [1.896916, 3.423591, 18.623136], [9.496201, 0.852896, 19.439225], [1.896686, 1.680757, 0.827361], [3.796801, 3.420027, 1.745274], [3.796267, 0.848975, 2.59959], [1.897233, 2.573221, 3.257532], [1.896242, 8.516035, 4.44534], [1.897138, 2.530826, 13.818688], [3.796963, 4.25387, 13.189652], [7.596602, 1.695828, 12.287103], [1.897002, 3.428411, 11.379844], [1.896753, 0.853775, 10.612865], [7.596351, 2.552174, 9.725249], [1.896849, 4.250572, 8.837632], [1.896601, 1.675936, 8.070653], [3.7964, 3.408519, 7.163394], [7.59604, 0.850477, 6.260846], [1.896464, 2.573521, 5.631809], [1.897361, 5.0847, 15.005157], [3.796219, 6.77932, 16.192965], [1.897186, 8.503566, 16.850908], [1.896652, 5.932514, 17.705224], [3.796766, 7.671784, 18.623136], [3.796651, 5.10109, 19.439225], [3.796536, 5.928951, 0.827361], [5.696651, 7.668221, 1.745274], [5.696117, 5.097169, 2.59959], [3.797083, 6.821415, 3.257532], [3.796092, 4.267841, 4.44534], [3.796988, 6.77902, 13.818688], [5.696813, 8.502064, 13.189652], [1.897052, 5.944022, 12.287103], [3.796852, 7.676605, 11.379844], [3.796603, 5.101969, 10.612865], [1.896801, 6.800368, 9.725249], [3.796699, 8.498766, 8.837632], [3.796451, 5.92413, 8.070653], [5.69625, 7.656713, 7.163394], [1.89649, 5.098671, 6.260846], [3.796314, 6.821715, 5.631809], [3.797211, 0.836506, 15.005157], [5.696069, 2.531126, 16.192965], [3.797036, 4.255372, 16.850908], [3.796502, 1.684321, 17.705224], [5.696616, 3.423591, 18.623136], [5.696501, 0.852896, 19.439225], [5.696386, 1.680757, 0.827361], [7.596501, 3.420027, 1.745274], [7.595967, 0.848975, 2.59959], [5.696933, 2.573221, 3.257532], [5.695942, 8.516035, 4.44534], [5.696838, 2.530826, 13.818688], [7.596663, 4.25387, 13.189652], [3.796902, 1.695828, 12.287103], [5.696702, 3.428411, 11.379844], [5.696453, 0.853775, 10.612865], [3.796651, 2.552174, 9.725249], [5.696549, 4.250572, 8.837632], [5.696301, 1.675936, 8.070653], [7.5961, 3.408519, 7.163394], [3.79634, 0.850477, 6.260846], [5.696164, 2.573521, 5.631809], [5.697061, 5.0847, 15.005157], [7.595919, 6.77932, 16.192965], [5.696886, 8.503566, 16.850908], [5.696352, 5.932514, 17.705224], [7.596466, 7.671784, 18.623136], [7.596351, 5.10109, 19.439225], [7.596236, 5.928951, 0.827361], [1.896951, 7.668221, 1.745274], [1.896417, 5.097169, 2.59959], [7.596783, 6.821415, 3.257532], [7.595792, 4.267841, 4.44534], [7.596688, 6.77902, 13.818688], [1.897113, 8.502064, 13.189652], [5.696752, 5.944022, 12.287103], [7.596552, 7.676605, 11.379844], [7.596303, 5.101969, 10.612865], [5.696501, 6.800368, 9.725249], [7.596399, 8.498766, 8.837632], [7.596151, 5.92413, 8.070653], [1.89655, 7.656713, 7.163394], [5.69619, 5.098671, 6.260846], [7.596014, 6.821715, 5.631809]]}, "relaxed_by_dft_angstrom": {"symbols": ["Rh", "Rh", "Rh", "Rh", "Rh", "Rh", "Rh", "Rh", "Rh", "Rh", "Rh", "Rh", "Rh", "Rh", "Rh", "Rh", "Rh", "Rh", "Rh", "Rh", "Rh", "Rh", "Rh", "Rh", "Rh", "Rh", "Rh", "Rh", "Rh", "Rh", "Rh", "Rh", "Rh", "Rh", "Rh", "Rh", "Rh", "Rh", "Rh", "Rh", "Rh", "Rh", "Rh", "Rh", "Rh", "Rh", "Rh", "Rh", "Rh", "Rh", "Rh", "Rh", "Rh", "Rh", "Rh", "Rh", "Rh", "Rh", "Rh", "Rh", "Rh", "Rh", "Rh", "Rh", "Rh", "Rh", "Rh", "Rh", "Rh", "Rh", "Rh", "Rh", "Rh", "Rh", "Rh", "Rh", "Rh", "Rh", "Rh", "Rh", "Rh", "Rh", "Rh", "Rh", "Rh", "Rh", "Rh", "Rh"], "cell": [[7.5994, 0.0, 0.0], [0.0, 8.496387, 0.0], [1.89985, 0.849639, 19.427952]], "positions": [[7.595962, 0.841296, 15.005958], [1.896758, 2.525566, 16.189626], [7.596158, 4.248913, 16.848943], [7.596286, 1.689015, 17.716174], [1.896842, 3.413995, 18.619415], [9.496201, 0.852897, 19.439225], [1.896761, 1.690352, 0.831082], [3.796716, 3.415333, 1.734323], [3.796845, 0.855435, 2.601555], [1.896845, 2.578782, 3.260871], [1.89719, 8.511245, 4.444539], [1.896626, 2.529513, 13.820144], [3.796508, 4.249525, 13.188499], [7.596105, 1.703137, 12.272318], [1.896562, 3.425291, 11.381947], [1.896592, 0.853884, 10.609467], [7.596351, 2.552174, 9.725249], [1.89701, 4.250464, 8.84103], [1.89704, 1.679057, 8.068551], [3.796898, 3.40121, 7.178179], [7.596494, 0.854823, 6.261998], [1.896976, 2.574835, 5.630353], [1.896412, 5.08949, 15.005958], [3.796608, 6.773759, 16.189626], [1.896608, 8.497106, 16.848943], [1.896736, 5.937208, 17.716174], [3.796692, 7.662189, 18.619415], [3.796651, 5.10109, 19.439225], [3.796611, 5.938546, 0.831082], [5.696566, 7.663527, 1.734323], [5.696695, 5.103628, 2.601555], [3.796695, 6.826975, 3.260871], [3.79704, 4.263051, 4.444539], [3.796476, 6.777706, 13.820144], [5.696358, 8.497718, 13.188499], [1.896555, 5.951331, 12.272318], [3.796412, 7.673484, 11.381947], [3.796442, 5.102077, 10.609467], [1.896801, 6.800367, 9.725249], [3.79686, 8.498657, 8.84103], [3.79689, 5.92725, 8.068551], [5.696748, 7.649404, 7.178179], [1.896944, 5.103017, 6.261998], [3.796826, 6.823028, 5.630353], [3.796262, 0.841296, 15.005958], [5.696458, 2.525566, 16.189626], [3.796458, 4.248913, 16.848943], [3.796586, 1.689015, 17.716174], [5.696542, 3.413995, 18.619415], [5.696501, 0.852897, 19.439225], [5.696461, 1.690352, 0.831082], [7.596416, 3.415333, 1.734323], [7.596545, 0.855435, 2.601555], [5.696545, 2.578782, 3.260871], [5.69689, 8.511245, 4.444539], [5.696326, 2.529513, 13.820144], [7.596208, 4.249525, 13.188499], [3.796405, 1.703137, 12.272318], [5.696262, 3.425291, 11.381947], [5.696292, 0.853884, 10.609467], [3.796651, 2.552174, 9.725249], [5.69671, 4.250464, 8.84103], [5.69674, 1.679057, 8.068551], [7.596598, 3.40121, 7.178179], [3.796794, 0.854823, 6.261998], [5.696676, 2.574835, 5.630353], [5.696112, 5.08949, 15.005958], [7.596308, 6.773759, 16.189626], [5.696308, 8.497106, 16.848943], [5.696436, 5.937208, 17.716174], [7.596392, 7.662189, 18.619415], [7.596351, 5.10109, 19.439225], [7.596311, 5.938546, 0.831082], [1.896866, 7.663527, 1.734323], [1.896995, 5.103628, 2.601555], [7.596395, 6.826975, 3.260871], [7.59674, 4.263051, 4.444539], [7.596176, 6.777706, 13.820144], [1.896658, 8.497718, 13.188499], [5.696255, 5.951331, 12.272318], [7.596112, 7.673484, 11.381947], [7.596142, 5.102077, 10.609467], [5.696501, 6.800367, 9.725249], [7.59656, 8.498657, 8.84103], [7.59659, 5.92725, 8.068551], [1.897048, 7.649404, 7.178179], [5.696644, 5.103017, 6.261998], [7.596526, 6.823028, 5.630353]]}}, {"cell": "Σ5(210) tilt boundary with one Ge", "site": "in place of one Rh, 0.1 Å from site 1, with like sites only 2.37 Å apart, 10 neighbours at 2.35–2.93 Å and the next at 3.59", "energy_from_the_grain_eV": -0.888, "k_mesh": [4, 4, 2], "energy_eV": -562421.3115601597, "stress_GPa": [[2.5622, -0.0002, 0.0007], [-0.0002, 2.9744, 0.0045], [0.0007, 0.0045, 0.0329]], "total_site_moment_bohr_magnetons": 0.0, "start_made_by": "relaxation in the learned potential PET-OMat", "start_angstrom": {"symbols": ["Rh", "Rh", "Rh", "Rh", "Rh", "Rh", "Rh", "Rh", "Rh", "Rh", "Rh", "Rh", "Rh", "Rh", "Rh", "Rh", "Rh", "Rh", "Rh", "Rh", "Rh", "Rh", "Rh", "Rh", "Rh", "Rh", "Rh", "Rh", "Rh", "Rh", "Rh", "Rh", "Rh", "Rh", "Rh", "Rh", "Rh", "Rh", "Rh", "Rh", "Rh", "Rh", "Rh", "Rh", "Rh", "Rh", "Rh", "Rh", "Rh", "Rh", "Rh", "Rh", "Rh", "Rh", "Rh", "Rh", "Rh", "Rh", "Rh", "Rh", "Rh", "Rh", "Rh", "Rh", "Rh", "Rh", "Rh", "Rh", "Rh", "Rh", "Rh", "Rh", "Rh", "Rh", "Rh", "Ge", "Rh", "Rh", "Rh", "Rh", "Rh", "Rh", "Rh", "Rh", "Rh", "Rh", "Rh", "Rh"], "cell": [[7.5994, 0.0, 0.0], [0.0, 8.496387, 0.0], [1.89985, 0.849639, 19.427952]], "positions": [[7.599051, 0.841028, 15.018798], [1.897836, 2.496855, 16.203659], [7.594673, 4.229931, 16.853996], [7.592584, 1.663311, 17.734478], [1.898162, 3.3917, 18.632474], [9.497131, 0.831089, 19.470377], [1.900145, 1.670451, 0.84458], [3.798084, 3.364317, 1.721904], [3.797749, 0.829429, 2.614401], [1.902556, 2.547979, 3.271221], [1.915272, 8.539916, 4.479328], [1.895031, 2.553178, 13.828897], [3.794081, 4.269062, 13.194645], [7.595884, 1.723749, 12.276408], [1.895116, 3.449338, 11.385132], [1.896963, 0.87785, 10.61048], [7.595188, 2.575989, 9.729671], [1.895539, 4.277949, 8.841793], [1.89587, 1.703837, 8.07019], [3.796419, 3.424699, 7.186416], [7.595868, 0.876634, 6.261832], [1.894296, 2.608638, 5.639572], [1.895531, 5.089385, 15.029642], [3.798739, 6.754567, 16.196627], [1.897933, 8.478842, 16.870762], [1.897914, 5.909308, 17.709818], [3.795949, 7.638891, 18.634654], [3.798783, 5.080854, 19.44404], [3.797304, 5.915886, 0.845908], [5.702398, 7.641896, 1.781369], [5.67653, 5.069895, 2.614157], [3.797489, 6.797145, 3.276052], [3.79675, 4.258768, 4.474494], [3.796489, 6.801186, 13.825461], [5.695322, 8.518154, 13.19235], [1.895693, 5.97274, 12.276869], [3.795501, 7.696282, 11.38348], [3.79512, 5.126964, 10.613557], [1.895226, 6.825164, 9.72446], [3.795947, 8.520279, 8.841704], [3.795736, 5.951505, 8.071302], [5.701129, 7.673854, 7.168964], [1.894877, 5.126634, 6.262011], [3.795955, 6.843148, 5.63994], [3.791904, 0.840666, 15.019794], [5.697746, 2.497585, 16.194531], [3.800303, 4.23004, 16.854042], [3.802906, 1.663415, 17.734367], [5.69749, 3.394113, 18.614783], [5.697749, 0.836173, 19.427327], [5.69544, 1.670515, 0.844409], [7.597418, 3.405956, 1.750798], [7.597704, 0.849464, 2.613789], [5.692578, 2.548188, 3.271112], [5.677014, 8.540466, 4.479274], [5.695798, 2.555401, 13.825172], [7.596914, 4.271041, 13.186255], [3.795418, 1.724116, 12.277628], [5.695685, 3.449944, 11.383256], [5.693929, 0.878114, 10.610914], [3.795476, 2.576262, 9.73093], [5.69629, 4.278196, 8.841239], [5.695819, 1.703789, 8.070097], [7.596116, 3.43233, 7.185089], [3.795921, 0.876019, 6.269277], [5.697679, 2.608452, 5.639485], [5.696357, 5.09148, 15.013134], [7.59644, 6.754112, 16.196406], [5.697503, 8.475486, 16.847524], [5.697724, 5.922041, 17.728024], [7.599222, 7.638732, 18.634116], [7.596565, 5.080586, 19.443784], [7.597399, 5.909942, 0.833586], [1.892996, 7.641855, 1.781665], [1.919242, 5.069661, 2.613692], [7.596898, 6.738315, 3.20426], [7.596041, 4.264208, 4.453218], [7.594142, 6.802236, 13.824956], [1.895981, 8.517194, 13.191429], [5.69598, 5.97237, 12.275476], [7.594921, 7.697244, 11.381731], [7.595585, 5.130007, 10.600949], [5.695716, 6.825121, 9.724126], [7.595401, 8.521275, 8.837781], [7.595694, 5.961497, 8.054133], [1.891745, 7.673434, 7.169663], [5.697451, 5.126613, 6.261901], [7.59533, 6.865482, 5.544012]]}, "relaxed_by_dft_angstrom": {"symbols": ["Rh", "Rh", "Rh", "Rh", "Rh", "Rh", "Rh", "Rh", "Rh", "Rh", "Rh", "Rh", "Rh", "Rh", "Rh", "Rh", "Rh", "Rh", "Rh", "Rh", "Rh", "Rh", "Rh", "Rh", "Rh", "Rh", "Rh", "Rh", "Rh", "Rh", "Rh", "Rh", "Rh", "Rh", "Rh", "Rh", "Rh", "Rh", "Rh", "Rh", "Rh", "Rh", "Rh", "Rh", "Rh", "Rh", "Rh", "Rh", "Rh", "Rh", "Rh", "Rh", "Rh", "Rh", "Rh", "Rh", "Rh", "Rh", "Rh", "Rh", "Rh", "Rh", "Rh", "Rh", "Rh", "Rh", "Rh", "Rh", "Rh", "Rh", "Rh", "Rh", "Rh", "Rh", "Rh", "Ge", "Rh", "Rh", "Rh", "Rh", "Rh", "Rh", "Rh", "Rh", "Rh", "Rh", "Rh", "Rh"], "cell": [[7.5994, 0.0, 0.0], [0.0, 8.496387, 0.0], [1.89985, 0.849639, 19.427952]], "positions": [[7.602847, 0.838032, 15.018385], [1.897204, 2.48939, 16.207043], [7.593237, 4.225049, 16.855106], [7.592159, 1.657766, 17.732496], [1.897482, 3.393133, 18.630377], [9.49662, 0.826336, 19.470122], [1.898359, 1.664779, 0.843653], [3.796934, 3.367929, 1.733784], [3.797345, 0.821448, 2.612941], [1.905969, 2.545138, 3.272942], [1.916965, 8.537342, 4.479638], [1.89572, 2.559208, 13.831156], [3.795933, 4.271719, 13.191227], [7.59622, 1.724293, 12.279066], [1.896582, 3.45209, 11.382908], [1.897775, 0.880498, 10.607679], [7.595855, 2.578975, 9.731434], [1.894481, 4.280735, 8.83926], [1.898009, 1.705042, 8.068734], [3.796353, 3.425878, 7.184576], [7.596068, 0.882787, 6.263605], [1.89385, 2.614607, 5.642122], [1.895064, 5.085916, 15.024995], [3.798857, 6.748721, 16.198038], [1.896988, 8.473554, 16.867828], [1.897468, 5.905413, 17.705827], [3.794805, 7.633003, 18.637199], [3.798172, 5.076066, 19.448591], [3.796997, 5.915425, 0.848255], [5.70755, 7.640596, 1.782154], [5.679365, 5.067707, 2.618228], [3.79731, 6.793255, 3.280074], [3.796781, 4.264133, 4.47591], [3.796569, 6.804971, 13.827457], [5.695309, 8.522017, 13.193281], [1.896334, 5.974798, 12.278331], [3.796239, 7.699535, 11.383799], [3.795552, 5.130626, 10.612157], [1.895201, 6.828142, 9.722388], [3.796548, 8.523588, 8.837919], [3.796466, 5.954355, 8.074695], [5.704953, 7.678287, 7.160153], [1.896598, 5.129111, 6.261747], [3.796191, 6.837945, 5.643503], [3.789734, 0.837076, 15.020715], [5.697308, 2.492153, 16.195199], [3.800256, 4.225057, 16.853628], [3.801574, 1.657786, 17.732465], [5.696635, 3.391474, 18.618114], [5.696845, 0.832326, 19.428941], [5.695462, 1.665056, 0.843455], [7.596793, 3.401173, 1.746217], [7.596698, 0.849668, 2.614127], [5.688155, 2.545274, 3.273056], [5.676599, 8.537081, 4.480247], [5.695788, 2.559751, 13.827982], [7.596209, 4.274582, 13.184527], [3.795549, 1.725032, 12.280469], [5.695509, 3.453275, 11.38179], [5.694419, 0.880733, 10.609042], [3.796234, 2.577895, 9.732814], [5.698262, 4.280841, 8.839277], [5.695039, 1.705247, 8.06907], [7.596126, 3.436222, 7.181048], [3.796417, 0.878129, 6.262499], [5.69898, 2.614394, 5.642109], [5.697722, 5.090288, 15.012148], [7.595139, 6.748662, 16.198137], [5.697073, 8.467631, 16.848584], [5.69668, 5.919994, 17.733154], [7.598808, 7.633093, 18.637107], [7.595756, 5.076113, 19.448431], [7.596603, 5.901275, 0.834499], [1.886825, 7.640525, 1.782448], [1.914988, 5.067739, 2.618679], [7.596837, 6.742498, 3.191703], [7.596581, 4.282881, 4.456935], [7.595041, 6.806435, 13.826084], [1.89711, 8.52067, 13.190294], [5.695701, 5.975316, 12.276761], [7.595749, 7.700661, 11.381101], [7.59624, 5.132124, 10.604957], [5.697029, 6.827408, 9.722144], [7.595708, 8.524783, 8.836067], [7.596037, 5.963623, 8.05208], [1.887715, 7.67784, 7.160217], [5.696194, 5.129345, 6.261143], [7.596032, 6.868944, 5.53676]]}}, {"cell": "Σ5(210) tilt boundary with one Ge", "site": "in place of one Rh, 0.1 Å from site 1, with like sites only 2.37 Å apart, 10 neighbours at 2.35–2.92 Å and the next at 3.56", "energy_from_the_grain_eV": -0.819, "k_mesh": [4, 4, 2], "energy_eV": -562421.2424627454, "stress_GPa": [[2.5438, 0.0038, 0.0016], [0.0038, 3.0185, 0.2015], [0.0016, 0.2015, -0.0119]], "total_site_moment_bohr_magnetons": 0.0, "start_made_by": "relaxation in the learned potential PET-OMat", "start_angstrom": {"symbols": ["Rh", "Rh", "Rh", "Rh", "Rh", "Rh", "Rh", "Rh", "Rh", "Rh", "Rh", "Rh", "Rh", "Rh", "Rh", "Rh", "Rh", "Rh", "Rh", "Rh", "Rh", "Rh", "Rh", "Rh", "Rh", "Rh", "Rh", "Rh", "Rh", "Rh", "Rh", "Rh", "Rh", "Rh", "Rh", "Rh", "Rh", "Rh", "Rh", "Rh", "Rh", "Rh", "Rh", "Rh", "Rh", "Rh", "Rh", "Rh", "Rh", "Rh", "Rh", "Rh", "Rh", "Rh", "Rh", "Ge", "Rh", "Rh", "Rh", "Rh", "Rh", "Rh", "Rh", "Rh", "Rh", "Rh", "Rh", "Rh", "Rh", "Rh", "Rh", "Rh", "Rh", "Rh", "Rh", "Rh", "Rh", "Rh", "Rh", "Rh", "Rh", "Rh", "Rh", "Rh", "Rh", "Rh", "Rh", "Rh"], "cell": [[7.5994, 0.0, 0.0], [0.0, 8.496387, 0.0], [1.89985, 0.849639, 19.427952]], "positions": [[7.612379, 0.815176, 15.038207], [1.898796, 2.514385, 16.197376], [7.597617, 4.233434, 16.847622], [7.592816, 1.67322, 17.707785], [1.898497, 3.397394, 18.623132], [9.49814, 0.838949, 19.440105], [1.899393, 1.673115, 0.828399], [3.798918, 3.394357, 1.724363], [3.798874, 0.840938, 2.600885], [1.90143, 2.559714, 3.263046], [1.896382, 8.512717, 4.453385], [1.894721, 2.55187, 13.833517], [3.776911, 4.274949, 13.205651], [7.594131, 1.716071, 12.312881], [1.894835, 3.445647, 11.396932], [1.894994, 0.866289, 10.597712], [7.593968, 2.570999, 9.73976], [1.895554, 4.266592, 8.853118], [1.895342, 1.701969, 8.069115], [3.794228, 3.415847, 7.18479], [7.594125, 0.869796, 6.272038], [1.895299, 2.594744, 5.633292], [1.896012, 5.096541, 15.035071], [3.799896, 6.748618, 16.198787], [1.898535, 8.485128, 16.85368], [1.898697, 5.92128, 17.724887], [3.798434, 7.645804, 18.621623], [3.798521, 5.082397, 19.439168], [3.798272, 5.921323, 0.834443], [5.699514, 7.647987, 1.735408], [5.697986, 5.089381, 2.603511], [3.79861, 6.809375, 3.265379], [3.797201, 4.262278, 4.449957], [3.790079, 6.8037, 13.829836], [5.694559, 8.507165, 13.200343], [1.895307, 5.996293, 12.261504], [3.793621, 7.688742, 11.395358], [3.793575, 5.11934, 10.615672], [1.8949, 6.816521, 9.72396], [3.790509, 8.523473, 8.859817], [3.795335, 5.946954, 8.073393], [5.695519, 7.668666, 7.190699], [1.896144, 5.118762, 6.268811], [3.794481, 6.842525, 5.635592], [3.778305, 0.814951, 15.038733], [5.698326, 2.488606, 16.102954], [3.798585, 4.233567, 16.847409], [3.804212, 1.673042, 17.707538], [5.698273, 3.387465, 18.604662], [5.69854, 0.838419, 19.436382], [5.697476, 1.673495, 0.829654], [7.598003, 3.39913, 1.739245], [7.598104, 0.843076, 2.603094], [5.695652, 2.561091, 3.265035], [5.696457, 8.512852, 4.457281], [5.693883, 2.614276, 13.762596], [7.612866, 4.275567, 13.204692], [3.795343, 1.716054, 12.312119], [5.694772, 3.448821, 11.385362], [5.694574, 0.873313, 10.637577], [3.795656, 2.571055, 9.739324], [5.695083, 4.272538, 8.840505], [5.695292, 1.697275, 8.082834], [7.597084, 3.416376, 7.184582], [3.796616, 0.869916, 6.27173], [5.695336, 2.59035, 5.636433], [5.696194, 5.102002, 15.01961], [7.597134, 6.748829, 16.198909], [5.698257, 8.483679, 16.847629], [5.698415, 5.912376, 17.723488], [7.59812, 7.645863, 18.621965], [7.598372, 5.082383, 19.439132], [7.598157, 5.921556, 0.836043], [1.897718, 7.647961, 1.735184], [1.899304, 5.089021, 2.602804], [7.598261, 6.810108, 3.265991], [7.5954, 4.264245, 4.455675], [7.598665, 6.803835, 13.82975], [1.895266, 8.517869, 13.20422], [5.694872, 5.955885, 12.291223], [7.595608, 7.688948, 11.395487], [7.595993, 5.119249, 10.615842], [5.694891, 6.81686, 9.738696], [7.599793, 8.523583, 8.860009], [7.594809, 5.947032, 8.073829], [1.895985, 7.665919, 7.185625], [5.694922, 5.116403, 6.280069], [7.595798, 6.842152, 5.636092]]}, "relaxed_by_dft_angstrom": {"symbols": ["Rh", "Rh", "Rh", "Rh", "Rh", "Rh", "Rh", "Rh", "Rh", "Rh", "Rh", "Rh", "Rh", "Rh", "Rh", "Rh", "Rh", "Rh", "Rh", "Rh", "Rh", "Rh", "Rh", "Rh", "Rh", "Rh", "Rh", "Rh", "Rh", "Rh", "Rh", "Rh", "Rh", "Rh", "Rh", "Rh", "Rh", "Rh", "Rh", "Rh", "Rh", "Rh", "Rh", "Rh", "Rh", "Rh", "Rh", "Rh", "Rh", "Rh", "Rh", "Rh", "Rh", "Rh", "Rh", "Ge", "Rh", "Rh", "Rh", "Rh", "Rh", "Rh", "Rh", "Rh", "Rh", "Rh", "Rh", "Rh", "Rh", "Rh", "Rh", "Rh", "Rh", "Rh", "Rh", "Rh", "Rh", "Rh", "Rh", "Rh", "Rh", "Rh", "Rh", "Rh", "Rh", "Rh", "Rh", "Rh"], "cell": [[7.5994, 0.0, 0.0], [0.0, 8.496387, 0.0], [1.89985, 0.849639, 19.427952]], "positions": [[7.616673, 0.817933, 15.038138], [1.897964, 2.521632, 16.203334], [7.597989, 4.233027, 16.849343], [7.585328, 1.671198, 17.697304], [1.897659, 3.397746, 18.625926], [9.497056, 0.836992, 19.436114], [1.898348, 1.669834, 0.826294], [3.797343, 3.39451, 1.729797], [3.798535, 0.836648, 2.599195], [1.899525, 2.552862, 3.26456], [1.897636, 8.511401, 4.451807], [1.895698, 2.557079, 13.840574], [3.782577, 4.274731, 13.211728], [7.589707, 1.713997, 12.318263], [1.895924, 3.442005, 11.398597], [1.895577, 0.867147, 10.59998], [7.594435, 2.575298, 9.742707], [1.896275, 4.268041, 8.856618], [1.895782, 1.703255, 8.070813], [3.79471, 3.420638, 7.182489], [7.593259, 0.871517, 6.270736], [1.895575, 2.597834, 5.634992], [1.89639, 5.090723, 15.031658], [3.801196, 6.747029, 16.201569], [1.897422, 8.483224, 16.848984], [1.897732, 5.921538, 17.722834], [3.796831, 7.647774, 18.620685], [3.799185, 5.080403, 19.439061], [3.79704, 5.917462, 0.835049], [5.699733, 7.648217, 1.733948], [5.69734, 5.085724, 2.602657], [3.798708, 6.805666, 3.266397], [3.796564, 4.262685, 4.447783], [3.785287, 6.805648, 13.832032], [5.695674, 8.504841, 13.196605], [1.895798, 5.993199, 12.274964], [3.796401, 7.692692, 11.39419], [3.792644, 5.120378, 10.620715], [1.895855, 6.817401, 9.726357], [3.79054, 8.52467, 8.856925], [3.796176, 5.948511, 8.076209], [5.695949, 7.671416, 7.191838], [1.896399, 5.118879, 6.269853], [3.794493, 6.846294, 5.637351], [3.776367, 0.818501, 15.037682], [5.697212, 2.492524, 16.091116], [3.796697, 4.232915, 16.849393], [3.809281, 1.671198, 17.697315], [5.697667, 3.38739, 18.603575], [5.697467, 0.836159, 19.436557], [5.696722, 1.670814, 0.826907], [7.597469, 3.397781, 1.73761], [7.596598, 0.840525, 2.604229], [5.696009, 2.555672, 3.26581], [5.696117, 8.513253, 4.454671], [5.695005, 2.602311, 13.747409], [7.608755, 4.274518, 13.211769], [3.80126, 1.714131, 12.317469], [5.695508, 3.454731, 11.386001], [5.69562, 0.877735, 10.633839], [3.796798, 2.574963, 9.741991], [5.695592, 4.274047, 8.837534], [5.696172, 1.699386, 8.081541], [7.596933, 3.420542, 7.18312], [3.798287, 0.872499, 6.272479], [5.695879, 2.594874, 5.637057], [5.696372, 5.087909, 15.030309], [7.594449, 6.747339, 16.201642], [5.697278, 8.479307, 16.850207], [5.697488, 5.910705, 17.72031], [7.597868, 7.647699, 18.620907], [7.595729, 5.080706, 19.43993], [7.597589, 5.918982, 0.836333], [1.895442, 7.648109, 1.73406], [1.897828, 5.084822, 2.603859], [7.596307, 6.80859, 3.267604], [7.597009, 4.262932, 4.453835], [7.604789, 6.805304, 13.831867], [1.89613, 8.524851, 13.197062], [5.695364, 5.958517, 12.288698], [7.594362, 7.692617, 11.394297], [7.598219, 5.120192, 10.620788], [5.695665, 6.815724, 9.739243], [7.600845, 8.524735, 8.856988], [7.595548, 5.948565, 8.076746], [1.896151, 7.671262, 7.179831], [5.695603, 5.118945, 6.273041], [7.597048, 6.843439, 5.637417]]}}, {"cell": "Σ5(210) tilt boundary with one Ge", "site": "interstitial, 11 neighbours at 2.31–3.18 Å and the next at 3.73", "energy_from_the_grain_eV": -0.382, "k_mesh": [4, 4, 2], "energy_eV": -568835.9434591945, "stress_GPa": [[0.4557, 0.0012, 0.0058], [0.0012, 1.0452, 0.1053], [0.0058, 0.1053, -4.2327]], "total_site_moment_bohr_magnetons": 0.0, "start_made_by": "relaxation in the learned potential PET-OMat", "start_angstrom": {"symbols": ["Rh", "Rh", "Rh", "Rh", "Rh", "Rh", "Rh", "Rh", "Rh", "Rh", "Rh", "Rh", "Rh", "Rh", "Rh", "Rh", "Rh", "Rh", "Rh", "Rh", "Rh", "Rh", "Rh", "Rh", "Rh", "Rh", "Rh", "Rh", "Rh", "Rh", "Rh", "Rh", "Rh", "Rh", "Rh", "Rh", "Rh", "Rh", "Rh", "Rh", "Rh", "Rh", "Rh", "Rh", "Rh", "Rh", "Rh", "Rh", "Rh", "Rh", "Rh", "Rh", "Rh", "Rh", "Rh", "Rh", "Rh", "Rh", "Rh", "Rh", "Rh", "Rh", "Rh", "Rh", "Rh", "Rh", "Rh", "Rh", "Rh", "Rh", "Rh", "Rh", "Rh", "Rh", "Rh", "Rh", "Rh", "Rh", "Rh", "Rh", "Rh", "Rh", "Rh", "Rh", "Rh", "Rh", "Rh", "Rh", "Ge"], "cell": [[7.5994, 0.0, 0.0], [0.0, 8.496387, 0.0], [1.89985, 0.849639, 19.427952]], "positions": [[7.549665, 0.865285, 15.0103], [1.895969, 2.534174, 16.203773], [7.584286, 4.248156, 16.896133], [7.589911, 1.720645, 17.771649], [1.896351, 3.427833, 18.650987], [9.495713, 0.891529, 19.558386], [1.897507, 1.712558, 0.870147], [3.796804, 3.436275, 1.758246], [3.796666, 0.879272, 2.639086], [1.902719, 2.604635, 3.276064], [1.899249, 8.51435, 4.460801], [1.895632, 2.503962, 13.813825], [3.808954, 4.215629, 13.153885], [7.59011, 1.700774, 12.22772], [1.894695, 3.406574, 11.362711], [1.894719, 0.86075, 10.508657], [7.593581, 2.545276, 9.696086], [1.894777, 4.240379, 8.823827], [1.894844, 1.676587, 8.02674], [3.797724, 3.397708, 7.165414], [7.592834, 0.853363, 6.250438], [1.895192, 2.577034, 5.626979], [1.895244, 4.989505, 14.998569], [3.916064, 6.770788, 16.238409], [1.895633, 8.568697, 17.066591], [1.896647, 5.939157, 17.742476], [3.80488, 7.678696, 18.683655], [3.781406, 5.118195, 19.480729], [3.796052, 5.953625, 0.882872], [5.69495, 7.686437, 1.777885], [5.699239, 5.123714, 2.637429], [3.796772, 6.850986, 3.283707], [3.796037, 4.271574, 4.451336], [3.895541, 6.731362, 13.781171], [5.69395, 8.492509, 13.130144], [1.895095, 5.918947, 12.256563], [3.801272, 7.657829, 11.335588], [3.780164, 5.08526, 10.579343], [1.894662, 6.787596, 9.705121], [3.796516, 8.490991, 8.815715], [3.790617, 5.915501, 8.053178], [5.695531, 7.643356, 7.165101], [1.894499, 5.100669, 6.258029], [3.793579, 6.813531, 5.637813], [3.839468, 0.865334, 15.00979], [5.695912, 2.537972, 16.203243], [3.807195, 4.247825, 16.896435], [3.80249, 1.721025, 17.771007], [5.696203, 3.415125, 18.656227], [5.696274, 0.876388, 19.490183], [5.694937, 1.713336, 0.871943], [7.596283, 3.433069, 1.767754], [7.596388, 0.88319, 2.673617], [5.690423, 2.6072, 3.278698], [5.691722, 8.514942, 4.456993], [5.694793, 2.503691, 13.809354], [7.580775, 4.215414, 13.154916], [3.799823, 1.70109, 12.227716], [5.69436, 3.399842, 11.356657], [5.69437, 0.844547, 10.574736], [3.79515, 2.545117, 9.695858], [5.694963, 4.243659, 8.826584], [5.694714, 1.672591, 8.051765], [7.592421, 3.397312, 7.165133], [3.796754, 0.852705, 6.251262], [5.694237, 2.56887, 5.631251], [5.694387, 5.093078, 15.011674], [7.475963, 6.771179, 16.237749], [5.695179, 8.528753, 16.928145], [5.696189, 5.915686, 17.845407], [7.587097, 7.678587, 18.683697], [7.611232, 5.118122, 19.480627], [7.596167, 5.954542, 0.861804], [1.898267, 7.68619, 1.778273], [1.894193, 5.12337, 2.637729], [7.595969, 6.842602, 3.279778], [7.594502, 4.26795, 4.454994], [7.494002, 6.732179, 13.780956], [1.894732, 8.535849, 12.981231], [5.695047, 5.907732, 12.163558], [7.587747, 7.658434, 11.335056], [7.60889, 5.085314, 10.579071], [5.694563, 6.789138, 9.688179], [7.592987, 8.491231, 8.815476], [7.598677, 5.916008, 8.051567], [1.895004, 7.64368, 7.166815], [5.695395, 5.100299, 6.258535], [7.59565, 6.816959, 5.633319], [1.895887, 7.460654, 15.031219]]}, "relaxed_by_dft_angstrom": {"symbols": ["Rh", "Rh", "Rh", "Rh", "Rh", "Rh", "Rh", "Rh", "Rh", "Rh", "Rh", "Rh", "Rh", "Rh", "Rh", "Rh", "Rh", "Rh", "Rh", "Rh", "Rh", "Rh", "Rh", "Rh", "Rh", "Rh", "Rh", "Rh", "Rh", "Rh", "Rh", "Rh", "Rh", "Rh", "Rh", "Rh", "Rh", "Rh", "Rh", "Rh", "Rh", "Rh", "Rh", "Rh", "Rh", "Rh", "Rh", "Rh", "Rh", "Rh", "Rh", "Rh", "Rh", "Rh", "Rh", "Rh", "Rh", "Rh", "Rh", "Rh", "Rh", "Rh", "Rh", "Rh", "Rh", "Rh", "Rh", "Rh", "Rh", "Rh", "Rh", "Rh", "Rh", "Rh", "Rh", "Rh", "Rh", "Rh", "Rh", "Rh", "Rh", "Rh", "Rh", "Rh", "Rh", "Rh", "Rh", "Rh", "Ge"], "cell": [[7.5994, 0.0, 0.0], [0.0, 8.496387, 0.0], [1.89985, 0.849639, 19.427952]], "positions": [[7.54016, 0.872291, 15.012011], [1.896002, 2.538611, 16.203551], [7.590077, 4.244349, 16.898166], [7.589134, 1.716519, 17.769131], [1.89585, 3.428058, 18.648818], [9.495034, 0.886904, 19.556291], [1.894369, 1.712174, 0.869688], [3.795792, 3.438676, 1.756569], [3.79587, 0.880636, 2.639984], [1.902856, 2.608932, 3.276474], [1.901095, 8.514532, 4.459553], [1.894909, 2.507769, 13.816877], [3.802929, 4.211484, 13.151616], [7.58984, 1.69749, 12.232966], [1.895326, 3.405032, 11.36224], [1.895078, 0.852931, 10.513439], [7.596067, 2.544345, 9.695952], [1.895298, 4.239467, 8.821778], [1.895045, 1.678692, 8.023819], [3.798311, 3.398335, 7.163133], [7.592389, 0.852443, 6.242873], [1.895472, 2.575442, 5.626653], [1.895207, 4.998966, 14.995169], [3.909564, 6.768093, 16.240104], [1.89586, 8.56791, 17.068112], [1.896075, 5.945864, 17.750397], [3.806548, 7.681268, 18.685344], [3.78135, 5.117396, 19.482596], [3.795623, 5.951601, 0.882089], [5.693856, 7.689312, 1.780363], [5.698841, 5.124569, 2.640616], [3.796135, 6.850445, 3.282988], [3.795242, 4.27258, 4.452814], [3.892041, 6.728081, 13.78011], [5.694937, 8.490546, 13.127849], [1.895251, 5.924077, 12.25012], [3.803646, 7.657125, 11.333262], [3.780591, 5.083924, 10.578921], [1.895149, 6.787776, 9.701312], [3.796434, 8.490873, 8.812381], [3.792504, 5.914035, 8.052701], [5.695701, 7.644215, 7.163712], [1.894905, 5.099108, 6.253688], [3.794176, 6.813235, 5.638058], [3.85018, 0.872143, 15.013809], [5.695854, 2.540719, 16.206094], [3.801083, 4.244674, 16.897433], [3.802412, 1.716295, 17.768776], [5.695986, 3.418473, 18.65402], [5.696057, 0.877993, 19.493124], [5.697399, 1.71351, 0.872461], [7.595755, 3.433143, 1.766122], [7.596117, 0.887539, 2.68175], [5.689414, 2.609564, 3.279162], [5.690158, 8.51393, 4.455963], [5.694855, 2.50872, 13.808639], [7.587334, 4.211768, 13.150433], [3.799678, 1.697573, 12.233291], [5.694545, 3.401371, 11.357888], [5.694726, 0.845811, 10.575421], [3.793821, 2.543983, 9.69569], [5.695101, 4.243114, 8.827327], [5.695302, 1.67089, 8.052783], [7.591819, 3.397879, 7.163044], [3.797858, 0.851401, 6.247166], [5.69461, 2.57014, 5.63111], [5.695263, 5.083055, 15.012736], [7.481969, 6.767113, 16.240134], [5.695993, 8.523222, 16.931356], [5.695575, 5.913342, 17.830843], [7.584903, 7.681292, 18.685662], [7.610031, 5.117704, 19.483103], [7.595904, 5.952795, 0.864895], [1.89799, 7.689631, 1.779639], [1.893279, 5.124748, 2.639881], [7.595741, 6.847018, 3.280637], [7.595929, 4.268836, 4.45441], [7.497851, 6.728428, 13.78014], [1.895321, 8.534962, 12.981414], [5.694835, 5.903336, 12.179236], [7.585901, 7.657118, 11.3333], [7.609112, 5.083754, 10.578822], [5.695085, 6.787749, 9.689416], [7.593728, 8.491464, 8.811699], [7.597644, 5.914113, 8.05234], [1.894516, 7.64516, 7.163702], [5.695344, 5.100623, 6.255879], [7.595573, 6.814133, 5.634146], [1.895545, 7.473112, 15.03008]]}}, {"cell": "clean Σ9(221) tilt boundary", "k_mesh": [4, 4, 2], "energy_eV": -615856.3910071611, "stress_GPa": [[0.2942, -0.0, -0.0], [-0.0, -0.4854, -0.0], [-0.0, -0.0, -0.7075]], "total_site_moment_bohr_magnetons": 0.0, "start_made_by": "relaxation in the learned potential PET-OMat", "start_angstrom": {"symbols": ["Rh", "Rh", "Rh", "Rh", "Rh", "Rh", "Rh", "Rh", "Rh", "Rh", "Rh", "Rh", "Rh", "Rh", "Rh", "Rh", "Rh", "Rh", "Rh", "Rh", "Rh", "Rh", "Rh", "Rh", "Rh", "Rh", "Rh", "Rh", "Rh", "Rh", "Rh", "Rh", "Rh", "Rh", "Rh", "Rh", "Rh", "Rh", "Rh", "Rh", "Rh", "Rh", "Rh", "Rh", "Rh", "Rh", "Rh", "Rh", "Rh", "Rh", "Rh", "Rh", "Rh", "Rh", "Rh", "Rh", "Rh", "Rh", "Rh", "Rh", "Rh", "Rh", "Rh", "Rh", "Rh", "Rh", "Rh", "Rh", "Rh", "Rh", "Rh", "Rh", "Rh", "Rh", "Rh", "Rh", "Rh", "Rh", "Rh", "Rh", "Rh", "Rh", "Rh", "Rh", "Rh", "Rh", "Rh", "Rh", "Rh", "Rh", "Rh", "Rh", "Rh", "Rh", "Rh", "Rh"], "cell": [[8.060381, -0.0, -0.0], [-0.0, 8.060381, -0.0], [0.0, 0.0, 20.782022]], "positions": [[3.3586, 7.579174, 16.051456], [4.701997, 1.852554, 16.621307], [3.3586, 4.03587, 17.299337], [4.701997, 6.291034, 17.965432], [3.3586, 0.482644, 18.555604], [4.701997, 2.700612, 19.188815], [3.3586, 4.92499, 19.835748], [4.701997, 7.198304, 20.455529], [0.671807, 1.362302, 0.320441], [2.015203, 3.58027, 0.953652], [0.671807, 5.832261, 1.543824], [2.015203, 0.027043, 2.209919], [0.671807, 2.21036, 2.887949], [2.015203, 4.54412, 3.4578], [0.671807, 6.694467, 4.010562], [2.015203, 2.664277, 5.107683], [2.015203, 5.428828, 15.498694], [3.3586, 1.398637, 14.401573], [2.015203, 3.548984, 13.848811], [3.3586, 5.882744, 13.27896], [2.015203, 8.066061, 12.600929], [3.3586, 2.260843, 11.934835], [2.015203, 4.512834, 11.344663], [3.3586, 6.730802, 10.711452], [2.015203, 0.8948, 10.064519], [3.3586, 3.168114, 9.444737], [2.015203, 5.392493, 8.797804], [3.3586, 7.61046, 8.164593], [2.015203, 1.80207, 7.574421], [3.3586, 4.057234, 6.908327], [2.015203, 6.240551, 6.230296], [3.3586, 0.51393, 5.660445], [6.045394, 7.579174, 16.051456], [7.388791, 1.852554, 16.621307], [6.045394, 4.03587, 17.299337], [7.388791, 6.291034, 17.965432], [6.045394, 0.482644, 18.555604], [7.388791, 2.700612, 19.188815], [6.045394, 4.92499, 19.835748], [7.388791, 7.198304, 20.455529], [3.3586, 1.362302, 0.320441], [4.701997, 3.58027, 0.953652], [3.3586, 5.832261, 1.543824], [4.701997, 0.027043, 2.209919], [3.3586, 2.21036, 2.887949], [4.701997, 4.54412, 3.4578], [3.3586, 6.694467, 4.010562], [4.701997, 2.664277, 5.107683], [4.701997, 5.428828, 15.498694], [6.045394, 1.398637, 14.401573], [4.701997, 3.548984, 13.848811], [6.045394, 5.882744, 13.27896], [4.701997, 8.066061, 12.600929], [6.045394, 2.260843, 11.934835], [4.701997, 4.512834, 11.344663], [6.045394, 6.730802, 10.711452], [4.701997, 0.8948, 10.064519], [6.045394, 3.168114, 9.444737], [4.701997, 5.392493, 8.797804], [6.045394, 7.61046, 8.164593], [4.701997, 1.80207, 7.574421], [6.045394, 4.057234, 6.908327], [4.701997, 6.240551, 6.230296], [6.045394, 0.51393, 5.660445], [0.671807, 7.579174, 16.051456], [2.015203, 1.852554, 16.621307], [0.671807, 4.03587, 17.299337], [2.015203, 6.291034, 17.965432], [0.671807, 0.482644, 18.555604], [2.015203, 2.700612, 19.188815], [0.671807, 4.92499, 19.835748], [2.015203, 7.198304, 20.455529], [6.045394, 1.362302, 0.320441], [7.388791, 3.58027, 0.953652], [6.045394, 5.832261, 1.543824], [7.388791, 0.027043, 2.209919], [6.045394, 2.21036, 2.887949], [7.388791, 4.54412, 3.4578], [6.045394, 6.694467, 4.010562], [7.388791, 2.664277, 5.107683], [7.388791, 5.428828, 15.498694], [0.671807, 1.398637, 14.401573], [7.388791, 3.548984, 13.848811], [0.671807, 5.882744, 13.27896], [7.388791, 8.066061, 12.600929], [0.671807, 2.260843, 11.934835], [7.388791, 4.512834, 11.344663], [0.671807, 6.730802, 10.711452], [7.388791, 0.8948, 10.064519], [0.671807, 3.168114, 9.444737], [7.388791, 5.392493, 8.797804], [0.671807, 7.61046, 8.164593], [7.388791, 1.80207, 7.574421], [0.671807, 4.057234, 6.908327], [7.388791, 6.240551, 6.230296], [0.671807, 0.51393, 5.660445]]}, "relaxed_by_dft_angstrom": {"symbols": ["Rh", "Rh", "Rh", "Rh", "Rh", "Rh", "Rh", "Rh", "Rh", "Rh", "Rh", "Rh", "Rh", "Rh", "Rh", "Rh", "Rh", "Rh", "Rh", "Rh", "Rh", "Rh", "Rh", "Rh", "Rh", "Rh", "Rh", "Rh", "Rh", "Rh", "Rh", "Rh", "Rh", "Rh", "Rh", "Rh", "Rh", "Rh", "Rh", "Rh", "Rh", "Rh", "Rh", "Rh", "Rh", "Rh", "Rh", "Rh", "Rh", "Rh", "Rh", "Rh", "Rh", "Rh", "Rh", "Rh", "Rh", "Rh", "Rh", "Rh", "Rh", "Rh", "Rh", "Rh", "Rh", "Rh", "Rh", "Rh", "Rh", "Rh", "Rh", "Rh", "Rh", "Rh", "Rh", "Rh", "Rh", "Rh", "Rh", "Rh", "Rh", "Rh", "Rh", "Rh", "Rh", "Rh", "Rh", "Rh", "Rh", "Rh", "Rh", "Rh", "Rh", "Rh", "Rh", "Rh"], "cell": [[8.060381, 0.0, 0.0], [0.0, 8.060381, 0.0], [0.0, 0.0, 20.782022]], "positions": [[3.3586, 7.581341, 16.048625], [4.701997, 1.863163, 16.630248], [3.3586, 4.046292, 17.308897], [4.701997, 6.29341, 17.966564], [3.3586, 0.483321, 18.555436], [4.701997, 2.701338, 19.191984], [3.3586, 4.923671, 19.841101], [4.701997, 7.199623, 20.450177], [0.671807, 1.361575, 0.317271], [2.015203, 3.579593, 0.95382], [0.671807, 5.829884, 1.542692], [2.015203, 0.016621, 2.200359], [0.671807, 2.199751, 2.879008], [2.015203, 4.541954, 3.460631], [0.671807, 6.699629, 4.013869], [2.015203, 2.669439, 5.104376], [2.015203, 5.423666, 15.495387], [3.3586, 1.393475, 14.40488], [2.015203, 3.551151, 13.851642], [3.3586, 5.893353, 13.270019], [2.015203, 8.076483, 12.59137], [3.3586, 2.26322, 11.933703], [2.015203, 4.513511, 11.344831], [3.3586, 6.731529, 10.708282], [2.015203, 0.893481, 10.059166], [3.3586, 3.169433, 9.45009], [2.015203, 5.391766, 8.800973], [3.3586, 7.609784, 8.164425], [2.015203, 1.799694, 7.575553], [3.3586, 4.046812, 6.917886], [2.015203, 6.229941, 6.239237], [3.3586, 0.511763, 5.657614], [6.045394, 7.581341, 16.048625], [7.388791, 1.863163, 16.630248], [6.045394, 4.046292, 17.308897], [7.388791, 6.29341, 17.966564], [6.045394, 0.483321, 18.555436], [7.388791, 2.701338, 19.191984], [6.045394, 4.923671, 19.841101], [7.388791, 7.199623, 20.450177], [3.3586, 1.361575, 0.317271], [4.701997, 3.579593, 0.95382], [3.3586, 5.829884, 1.542692], [4.701997, 0.016621, 2.200359], [3.3586, 2.199751, 2.879008], [4.701997, 4.541954, 3.460631], [3.3586, 6.699629, 4.013869], [4.701997, 2.669439, 5.104376], [4.701997, 5.423666, 15.495387], [6.045394, 1.393475, 14.40488], [4.701997, 3.551151, 13.851642], [6.045394, 5.893353, 13.270019], [4.701997, 8.076483, 12.59137], [6.045394, 2.26322, 11.933703], [4.701997, 4.513511, 11.344831], [6.045394, 6.731529, 10.708282], [4.701997, 0.893481, 10.059166], [6.045394, 3.169433, 9.45009], [4.701997, 5.391766, 8.800973], [6.045394, 7.609784, 8.164425], [4.701997, 1.799694, 7.575553], [6.045394, 4.046812, 6.917886], [4.701997, 6.229941, 6.239237], [6.045394, 0.511763, 5.657614], [0.671807, 7.581341, 16.048625], [2.015203, 1.863163, 16.630248], [0.671807, 4.046292, 17.308897], [2.015203, 6.29341, 17.966564], [0.671807, 0.483321, 18.555436], [2.015203, 2.701338, 19.191984], [0.671807, 4.923671, 19.841101], [2.015203, 7.199623, 20.450177], [6.045394, 1.361575, 0.317271], [7.388791, 3.579593, 0.95382], [6.045394, 5.829884, 1.542692], [7.388791, 0.016621, 2.200359], [6.045394, 2.199751, 2.879008], [7.388791, 4.541954, 3.460631], [6.045394, 6.699629, 4.013869], [7.388791, 2.669439, 5.104376], [7.388791, 5.423666, 15.495387], [0.671807, 1.393475, 14.40488], [7.388791, 3.551151, 13.851642], [0.671807, 5.893353, 13.270019], [7.388791, 8.076483, 12.59137], [0.671807, 2.26322, 11.933703], [7.388791, 4.513511, 11.344831], [0.671807, 6.731529, 10.708282], [7.388791, 0.893481, 10.059166], [0.671807, 3.169433, 9.45009], [7.388791, 5.391766, 8.800973], [0.671807, 7.609784, 8.164425], [7.388791, 1.799694, 7.575553], [0.671807, 4.046812, 6.917886], [7.388791, 6.229941, 6.239237], [0.671807, 0.511763, 5.657614]]}}, {"cell": "Σ9(221) tilt boundary with one Ge", "site": "in place of one Rh, 0.0 Å from site 1, with like sites only 2.69 Å apart, 10 neighbours at 2.44–2.72 Å and the next at 3.70", "energy_from_the_grain_eV": -0.379, "k_mesh": [4, 4, 2], "energy_eV": -613745.2249813566, "stress_GPa": [[0.074, -0.0, -0.0], [-0.0, -0.5309, 0.1642], [-0.0, 0.1642, -0.2173]], "total_site_moment_bohr_magnetons": 0.0, "start_made_by": "relaxation in the learned potential PET-OMat", "start_angstrom": {"symbols": ["Rh", "Rh", "Rh", "Rh", "Rh", "Rh", "Rh", "Rh", "Rh", "Rh", "Rh", "Rh", "Rh", "Rh", "Rh", "Rh", "Ge", "Rh", "Rh", "Rh", "Rh", "Rh", "Rh", "Rh", "Rh", "Rh", "Rh", "Rh", "Rh", "Rh", "Rh", "Rh", "Rh", "Rh", "Rh", "Rh", "Rh", "Rh", "Rh", "Rh", "Rh", "Rh", "Rh", "Rh", "Rh", "Rh", "Rh", "Rh", "Rh", "Rh", "Rh", "Rh", "Rh", "Rh", "Rh", "Rh", "Rh", "Rh", "Rh", "Rh", "Rh", "Rh", "Rh", "Rh", "Rh", "Rh", "Rh", "Rh", "Rh", "Rh", "Rh", "Rh", "Rh", "Rh", "Rh", "Rh", "Rh", "Rh", "Rh", "Rh", "Rh", "Rh", "Rh", "Rh", "Rh", "Rh", "Rh", "Rh", "Rh", "Rh", "Rh", "Rh", "Rh", "Rh", "Rh", "Rh"], "cell": [[8.060381, 0.0, 0.0], [0.0, 8.060381, 0.0], [0.0, 0.0, 20.782022]], "positions": [[3.361673, 7.544923, 16.01726], [4.706464, 1.849742, 16.638255], [3.353639, 4.045208, 17.287104], [4.705532, 6.281682, 17.963785], [3.359775, 0.473266, 18.547865], [4.698629, 2.692652, 19.202692], [3.359673, 4.913947, 19.838345], [4.702028, 7.193342, 20.450241], [0.673257, 1.3589, 0.323227], [2.016147, 3.575976, 0.950913], [0.671564, 5.825421, 1.544823], [2.016147, 0.008382, 2.189443], [0.673413, 2.195573, 2.883577], [2.016147, 4.542893, 3.460713], [0.673969, 6.70232, 4.018948], [2.016147, 2.674979, 5.108519], [2.016147, 5.421639, 15.511269], [3.365038, 1.400008, 14.407615], [2.016147, 3.572482, 13.913659], [3.36031, 5.933087, 13.330319], [2.016147, 8.100508, 12.588774], [3.357783, 2.277844, 11.935951], [2.016147, 4.539224, 11.391548], [3.358206, 6.747115, 10.715323], [2.016147, 0.910654, 10.064063], [3.356305, 3.189214, 9.460277], [2.016147, 5.404095, 8.814554], [3.359467, 7.62242, 8.173416], [2.016147, 1.813424, 7.581973], [3.358605, 4.057624, 6.92368], [2.016147, 6.240836, 6.248424], [3.359371, 0.517671, 5.666426], [6.046338, 7.579822, 16.040916], [7.386212, 1.849742, 16.638255], [6.046338, 4.01194, 17.315162], [7.387144, 6.281682, 17.963785], [6.046338, 0.473562, 18.55365], [7.394047, 2.692652, 19.202692], [6.046338, 4.915173, 19.844796], [7.390648, 7.193342, 20.450241], [3.359038, 1.3589, 0.323227], [4.701845, 3.576158, 0.960475], [3.36073, 5.825421, 1.544823], [4.705544, 0.015969, 2.19943], [3.358882, 2.195573, 2.883577], [4.702771, 4.544178, 3.463671], [3.358326, 6.70232, 4.018948], [4.702231, 2.675673, 5.10995], [4.742686, 5.403292, 15.511991], [6.046338, 1.410918, 14.410861], [4.702529, 3.562638, 13.840694], [6.046338, 5.913246, 13.271023], [4.706322, 8.094139, 12.593708], [6.046338, 2.284242, 11.938316], [4.701313, 4.533954, 11.353001], [6.046338, 6.746723, 10.709449], [4.701106, 0.912262, 10.069109], [6.046338, 3.187329, 9.45712], [4.70205, 5.405418, 8.805882], [6.046338, 7.626336, 8.174744], [4.70322, 1.814793, 7.583981], [6.046338, 4.057945, 6.921636], [4.703165, 6.241485, 6.245356], [6.046338, 0.519466, 5.666523], [0.670622, 7.544923, 16.01726], [2.016147, 1.828289, 16.627059], [0.678656, 4.045208, 17.287104], [2.016147, 6.298714, 17.981148], [0.67252, 0.473266, 18.547865], [2.016147, 2.691554, 19.179767], [0.672622, 4.913947, 19.838345], [2.016147, 7.196946, 20.45586], [6.046338, 1.364309, 0.306315], [7.39083, 3.576158, 0.960475], [6.046338, 5.827221, 1.545694], [7.387132, 0.015969, 2.19943], [6.046338, 2.196229, 2.885064], [7.389905, 4.544178, 3.463671], [6.046338, 6.704161, 4.017421], [7.390445, 2.675673, 5.10995], [7.34999, 5.403292, 15.511991], [0.667257, 1.400008, 14.407615], [7.390147, 3.562638, 13.840694], [0.671985, 5.933087, 13.330319], [7.386354, 8.094139, 12.593708], [0.674512, 2.277844, 11.935951], [7.391363, 4.533954, 11.353001], [0.674088, 6.747115, 10.715323], [7.39157, 0.912262, 10.069109], [0.67599, 3.189214, 9.460277], [7.390626, 5.405418, 8.805882], [0.672828, 7.62242, 8.173416], [7.389455, 1.814793, 7.583981], [0.67369, 4.057624, 6.92368], [7.389511, 6.241485, 6.245356], [0.672924, 0.517671, 5.666426]]}, "relaxed_by_dft_angstrom": {"symbols": ["Rh", "Rh", "Rh", "Rh", "Rh", "Rh", "Rh", "Rh", "Rh", "Rh", "Rh", "Rh", "Rh", "Rh", "Rh", "Rh", "Ge", "Rh", "Rh", "Rh", "Rh", "Rh", "Rh", "Rh", "Rh", "Rh", "Rh", "Rh", "Rh", "Rh", "Rh", "Rh", "Rh", "Rh", "Rh", "Rh", "Rh", "Rh", "Rh", "Rh", "Rh", "Rh", "Rh", "Rh", "Rh", "Rh", "Rh", "Rh", "Rh", "Rh", "Rh", "Rh", "Rh", "Rh", "Rh", "Rh", "Rh", "Rh", "Rh", "Rh", "Rh", "Rh", "Rh", "Rh", "Rh", "Rh", "Rh", "Rh", "Rh", "Rh", "Rh", "Rh", "Rh", "Rh", "Rh", "Rh", "Rh", "Rh", "Rh", "Rh", "Rh", "Rh", "Rh", "Rh", "Rh", "Rh", "Rh", "Rh", "Rh", "Rh", "Rh", "Rh", "Rh", "Rh", "Rh", "Rh"], "cell": [[8.060381, 0.0, 0.0], [0.0, 8.060381, 0.0], [0.0, 0.0, 20.782022]], "positions": [[3.370983, 7.558061, 16.031281], [4.712913, 1.84876, 16.635156], [3.350737, 4.042596, 17.268312], [4.705712, 6.2776, 17.964716], [3.35832, 0.476757, 18.551264], [4.699254, 2.692444, 19.197665], [3.35836, 4.913296, 19.831942], [4.701529, 7.193449, 20.450866], [0.673312, 1.35851, 0.320494], [2.016147, 3.575874, 0.944343], [0.671367, 5.823564, 1.542877], [2.016147, 0.010415, 2.196221], [0.673748, 2.193867, 2.885171], [2.016147, 4.539286, 3.453483], [0.674874, 6.698574, 4.019448], [2.016147, 2.680208, 5.111321], [2.016147, 5.463304, 15.508177], [3.36559, 1.403279, 14.405569], [2.016147, 3.57636, 13.956457], [3.353341, 5.920465, 13.319329], [2.016147, 8.094892, 12.59525], [3.358058, 2.278197, 11.937833], [2.016147, 4.52858, 11.390228], [3.358999, 6.743845, 10.721714], [2.016147, 0.910353, 10.069286], [3.356464, 3.187276, 9.460722], [2.016147, 5.405343, 8.818514], [3.358207, 7.622446, 8.172233], [2.016147, 1.812094, 7.584383], [3.359242, 4.061228, 6.924944], [2.016147, 6.244128, 6.251204], [3.358462, 0.520427, 5.663443], [6.046338, 7.577553, 16.040476], [7.379762, 1.84876, 16.635156], [6.046338, 4.021754, 17.320205], [7.386963, 6.2776, 17.964716], [6.046338, 0.47211, 18.552392], [7.393422, 2.692444, 19.197665], [6.046338, 4.916029, 19.845358], [7.391146, 7.193449, 20.450866], [3.358983, 1.35851, 0.320494], [4.701134, 3.575908, 0.960416], [3.360928, 5.823564, 1.542877], [4.705825, 0.016784, 2.198907], [3.358546, 2.193867, 2.885171], [4.703123, 4.543116, 3.462294], [3.35742, 6.698574, 4.019448], [4.702498, 2.678563, 5.111037], [4.730761, 5.407746, 15.508323], [6.046338, 1.40773, 14.411016], [4.709156, 3.557928, 13.834613], [6.046338, 5.912513, 13.279873], [4.704233, 8.089965, 12.597291], [6.046338, 2.279897, 11.937292], [4.700596, 4.528386, 11.350484], [6.046338, 6.743588, 10.715739], [4.700285, 0.909597, 10.069046], [6.046338, 3.184313, 9.455401], [4.701705, 5.406226, 8.808298], [6.046338, 7.627521, 8.177466], [4.704188, 1.814975, 7.582698], [6.046338, 4.062984, 6.92249], [4.703142, 6.243654, 6.245493], [6.046338, 0.520153, 5.666065], [0.661311, 7.558061, 16.031281], [2.016147, 1.825469, 16.626189], [0.681558, 4.042596, 17.268312], [2.016147, 6.299232, 17.973444], [0.673975, 0.476757, 18.551264], [2.016147, 2.694451, 19.173845], [0.673934, 4.913296, 19.831942], [2.016147, 7.195226, 20.45827], [6.046338, 1.361566, 0.306444], [7.391541, 3.575908, 0.960416], [6.046338, 5.825282, 1.545306], [7.386851, 0.016784, 2.198907], [6.046338, 2.196166, 2.8881], [7.389553, 4.543116, 3.462294], [6.046338, 6.703702, 4.017137], [7.390178, 2.678563, 5.111037], [7.361914, 5.407746, 15.508323], [0.666705, 1.403279, 14.405569], [7.38352, 3.557928, 13.834613], [0.678954, 5.920465, 13.319329], [7.388443, 8.089965, 12.597291], [0.674237, 2.278197, 11.937833], [7.39208, 4.528386, 11.350484], [0.673296, 6.743845, 10.721714], [7.392391, 0.909597, 10.069046], [0.675831, 3.187276, 9.460722], [7.390971, 5.406226, 8.808298], [0.674088, 7.622446, 8.172233], [7.388488, 1.814975, 7.582698], [0.673053, 4.061228, 6.924944], [7.389534, 6.243654, 6.245493], [0.673833, 0.520427, 5.663443]]}}, {"cell": "Σ9(221) tilt boundary with one Ge", "site": "in place of one Rh, 0.1 Å from site 2, with like sites only 2.69 Å apart, 10 neighbours at 2.45–2.83 Å and the next at 3.37", "energy_from_the_grain_eV": -0.264, "k_mesh": [4, 4, 2], "energy_eV": -613745.1119321745, "stress_GPa": [[0.2764, -0.0, -0.0], [-0.0, -0.5441, -0.4823], [-0.0, -0.4823, -0.8502]], "total_site_moment_bohr_magnetons": 0.0, "start_made_by": "relaxation in the learned potential PET-OMat", "start_angstrom": {"symbols": ["Rh", "Rh", "Rh", "Rh", "Rh", "Rh", "Rh", "Rh", "Rh", "Rh", "Rh", "Rh", "Rh", "Rh", "Rh", "Rh", "Rh", "Rh", "Rh", "Rh", "Rh", "Rh", "Rh", "Rh", "Rh", "Rh", "Rh", "Rh", "Rh", "Rh", "Rh", "Rh", "Rh", "Rh", "Rh", "Rh", "Rh", "Rh", "Rh", "Rh", "Rh", "Rh", "Rh", "Rh", "Rh", "Rh", "Rh", "Rh", "Rh", "Rh", "Rh", "Rh", "Rh", "Rh", "Rh", "Rh", "Rh", "Rh", "Rh", "Rh", "Rh", "Rh", "Rh", "Rh", "Ge", "Rh", "Rh", "Rh", "Rh", "Rh", "Rh", "Rh", "Rh", "Rh", "Rh", "Rh", "Rh", "Rh", "Rh", "Rh", "Rh", "Rh", "Rh", "Rh", "Rh", "Rh", "Rh", "Rh", "Rh", "Rh", "Rh", "Rh", "Rh", "Rh", "Rh", "Rh"], "cell": [[8.060381, 0.0, 0.0], [0.0, 8.060381, 0.0], [0.0, 0.0, 20.782022]], "positions": [[3.361784, 7.616559, 16.082899], [4.702941, 1.908117, 16.613537], [3.359241, 4.094304, 17.315388], [4.702941, 6.308497, 17.975291], [3.361682, 0.523854, 18.559453], [4.702941, 2.733806, 19.191801], [3.362914, 4.952026, 19.861698], [4.702941, 7.231831, 20.45352], [0.672751, 1.404699, 0.33512], [2.016302, 3.615987, 0.964789], [0.672751, 5.861311, 1.548555], [2.017442, 0.046847, 2.207487], [0.672751, 2.231805, 2.867298], [2.015747, 4.565116, 3.485701], [0.672751, 6.725824, 4.013884], [2.015037, 2.650007, 5.101872], [1.998253, 5.461868, 15.486478], [3.360922, 1.367933, 14.394649], [2.012668, 3.523045, 13.876858], [3.35687, 5.851389, 13.261291], [2.016942, 8.038701, 12.59261], [3.360537, 2.240114, 11.940127], [2.018726, 4.477789, 11.343158], [3.359554, 6.701369, 10.705995], [2.014835, 0.869846, 10.069247], [3.359936, 3.144701, 9.452949], [2.016393, 5.36635, 8.798267], [3.359376, 7.585698, 8.168802], [2.016119, 1.780246, 7.583642], [3.360077, 4.024962, 6.918842], [2.015822, 6.20468, 6.231611], [3.359175, 0.499668, 5.678441], [6.044099, 7.616559, 16.082899], [7.367213, 1.937735, 16.610822], [6.046642, 4.094304, 17.315388], [7.388933, 6.323392, 17.991282], [6.0442, 0.523854, 18.559453], [7.391315, 2.738336, 19.195018], [6.042968, 4.952026, 19.861698], [7.394244, 7.241553, 20.45411], [3.357515, 1.395673, 0.320159], [4.702941, 3.61958, 0.950752], [3.358395, 5.862827, 1.553468], [4.702941, 0.048248, 2.204864], [3.362139, 2.23354, 2.872583], [4.702941, 4.562164, 3.479925], [3.360453, 6.725132, 4.01515], [4.702941, 2.650591, 5.102567], [4.702941, 5.46527, 15.493771], [6.044961, 1.367933, 14.394649], [4.702941, 3.533612, 13.882919], [6.049012, 5.851389, 13.261291], [4.702941, 8.038514, 12.594331], [6.045345, 2.240114, 11.940127], [4.702941, 4.481237, 11.34688], [6.046328, 6.701369, 10.705995], [4.702941, 0.868835, 10.066674], [6.045946, 3.144701, 9.452949], [4.702941, 5.366783, 8.800103], [6.046506, 7.585698, 8.168802], [4.702941, 1.779442, 7.581973], [6.045805, 4.024962, 6.918842], [4.702941, 6.206649, 6.233874], [6.046707, 0.499668, 5.678441], [0.672751, 7.578446, 16.085196], [2.03867, 1.937735, 16.610822], [0.672751, 4.098643, 17.31878], [2.016949, 6.323392, 17.991282], [0.672751, 0.52724, 18.516957], [2.014567, 2.738336, 19.195018], [0.672751, 4.955392, 19.849645], [2.011638, 7.241553, 20.45411], [6.048367, 1.395673, 0.320159], [7.38958, 3.615987, 0.964789], [6.047487, 5.862827, 1.553468], [7.388441, 0.046847, 2.207487], [6.043743, 2.23354, 2.872583], [7.390135, 4.565116, 3.485701], [6.045429, 6.725132, 4.01515], [7.390846, 2.650007, 5.101872], [7.407629, 5.461868, 15.486478], [0.672751, 1.316126, 14.443828], [7.393215, 3.523045, 13.876858], [0.672751, 5.831075, 13.226302], [7.38894, 8.038701, 12.59261], [0.672751, 2.234639, 11.958549], [7.387156, 4.477789, 11.343158], [0.672751, 6.702302, 10.703842], [7.391048, 0.869846, 10.069247], [0.672751, 3.142059, 9.459315], [7.38949, 5.36635, 8.798267], [0.672751, 7.586022, 8.16815], [7.389764, 1.780246, 7.583642], [0.672751, 4.022561, 6.922936], [7.390061, 6.20468, 6.231611], [0.672751, 0.499243, 5.6783]]}, "relaxed_by_dft_angstrom": {"symbols": ["Rh", "Rh", "Rh", "Rh", "Rh", "Rh", "Rh", "Rh", "Rh", "Rh", "Rh", "Rh", "Rh", "Rh", "Rh", "Rh", "Rh", "Rh", "Rh", "Rh", "Rh", "Rh", "Rh", "Rh", "Rh", "Rh", "Rh", "Rh", "Rh", "Rh", "Rh", "Rh", "Rh", "Rh", "Rh", "Rh", "Rh", "Rh", "Rh", "Rh", "Rh", "Rh", "Rh", "Rh", "Rh", "Rh", "Rh", "Rh", "Rh", "Rh", "Rh", "Rh", "Rh", "Rh", "Rh", "Rh", "Rh", "Rh", "Rh", "Rh", "Rh", "Rh", "Rh", "Rh", "Ge", "Rh", "Rh", "Rh", "Rh", "Rh", "Rh", "Rh", "Rh", "Rh", "Rh", "Rh", "Rh", "Rh", "Rh", "Rh", "Rh", "Rh", "Rh", "Rh", "Rh", "Rh", "Rh", "Rh", "Rh", "Rh", "Rh", "Rh", "Rh", "Rh", "Rh", "Rh"], "cell": [[8.060381, 0.0, 0.0], [0.0, 8.060381, 0.0], [0.0, 0.0, 20.782022]], "positions": [[3.361104, 7.621471, 16.078313], [4.702941, 1.911919, 16.61177], [3.35988, 4.091892, 17.314797], [4.702941, 6.315678, 17.972576], [3.358306, 0.521848, 18.561531], [4.702941, 2.729173, 19.192425], [3.365885, 4.951624, 19.856119], [4.702941, 7.230494, 20.452203], [0.672751, 1.404096, 0.333129], [2.01614, 3.613476, 0.963775], [0.672751, 5.862288, 1.545965], [2.017408, 0.047072, 2.209606], [0.672751, 2.227365, 2.872711], [2.015306, 4.56176, 3.472829], [0.672751, 6.717015, 4.015699], [2.016563, 2.659029, 5.102681], [1.996911, 5.463747, 15.489725], [3.36979, 1.376287, 14.389336], [2.015372, 3.523945, 13.878128], [3.356809, 5.852018, 13.262664], [2.016693, 8.038986, 12.596603], [3.359491, 2.238196, 11.935957], [2.018671, 4.477485, 11.343085], [3.360856, 6.704397, 10.706202], [2.013383, 0.871073, 10.068035], [3.360593, 3.145743, 9.452446], [2.015604, 5.370181, 8.801791], [3.359746, 7.588715, 8.16591], [2.016207, 1.780468, 7.582213], [3.359337, 4.029537, 6.920835], [2.014933, 6.210289, 6.236419], [3.359749, 0.504023, 5.67034], [6.044779, 7.621471, 16.078313], [7.366286, 1.931471, 16.606484], [6.046002, 4.091892, 17.314797], [7.389656, 6.321059, 17.9927], [6.047577, 0.521848, 18.561531], [7.389884, 2.738538, 19.195551], [6.039997, 4.951624, 19.856119], [7.395623, 7.236879, 20.455032], [3.357326, 1.3931, 0.321316], [4.702941, 3.613127, 0.955446], [3.360019, 5.863437, 1.551632], [4.702941, 0.048194, 2.205888], [3.363065, 2.232233, 2.878236], [4.702941, 4.558691, 3.474443], [3.359273, 6.719075, 4.016026], [4.702941, 2.659567, 5.107677], [4.702941, 5.466394, 15.495412], [6.036092, 1.376287, 14.389336], [4.702941, 3.538412, 13.876324], [6.049073, 5.852018, 13.262664], [4.702941, 8.035988, 12.596183], [6.046391, 2.238196, 11.935957], [4.702941, 4.483397, 11.347813], [6.045026, 6.704397, 10.706202], [4.702941, 0.869016, 10.064348], [6.04529, 3.145743, 9.452446], [4.702941, 5.369226, 8.801114], [6.046137, 7.588715, 8.16591], [4.702941, 1.779236, 7.58068], [6.046545, 4.029537, 6.920835], [4.702941, 6.210056, 6.23375], [6.046134, 0.504023, 5.67034], [0.672751, 7.565382, 16.113812], [2.039596, 1.931471, 16.606484], [0.672751, 4.085621, 17.308523], [2.016226, 6.321059, 17.9927], [0.672751, 0.529503, 18.521894], [2.015998, 2.738538, 19.195551], [0.672751, 4.952745, 19.849777], [2.01026, 7.236879, 20.455032], [6.048557, 1.3931, 0.321316], [7.389742, 3.613476, 0.963775], [6.045863, 5.863437, 1.551632], [7.388474, 0.047072, 2.209606], [6.042818, 2.232233, 2.878236], [7.390576, 4.56176, 3.472829], [6.04661, 6.719075, 4.016026], [7.389319, 2.659029, 5.102681], [7.408972, 5.463747, 15.489725], [0.672751, 1.299941, 14.452683], [7.39051, 3.523945, 13.878128], [0.672751, 5.823354, 13.228641], [7.38919, 8.038986, 12.596603], [0.672751, 2.232218, 11.96437], [7.387212, 4.477485, 11.343085], [0.672751, 6.704178, 10.709985], [7.392499, 0.871073, 10.068035], [0.672751, 3.142231, 9.457528], [7.390279, 5.370181, 8.801791], [0.672751, 7.589194, 8.169807], [7.389675, 1.780468, 7.582213], [0.672751, 4.026736, 6.9241], [7.390949, 6.210289, 6.236419], [0.672751, 0.50451, 5.669823]]}}, {"cell": "Σ9(221) tilt boundary with one Ge", "site": "in place of one Rh, 0.0 Å from site 4, with like sites only 2.69 Å apart, 11 neighbours at 2.60–2.74 Å and the next at 3.72", "energy_from_the_grain_eV": -0.1, "k_mesh": [4, 4, 2], "energy_eV": -613744.9485701431, "stress_GPa": [[0.1186, -0.0, -0.0], [-0.0, -0.4974, -0.133], [-0.0, -0.133, -0.7929]], "total_site_moment_bohr_magnetons": 0.0, "start_made_by": "relaxation in the learned potential PET-OMat", "start_angstrom": {"symbols": ["Rh", "Rh", "Rh", "Rh", "Rh", "Rh", "Rh", "Rh", "Rh", "Rh", "Rh", "Rh", "Rh", "Rh", "Rh", "Rh", "Rh", "Rh", "Rh", "Rh", "Rh", "Rh", "Rh", "Rh", "Rh", "Rh", "Rh", "Rh", "Rh", "Rh", "Rh", "Rh", "Rh", "Rh", "Rh", "Rh", "Rh", "Rh", "Rh", "Rh", "Rh", "Rh", "Rh", "Rh", "Rh", "Rh", "Rh", "Rh", "Rh", "Rh", "Rh", "Rh", "Rh", "Rh", "Rh", "Rh", "Rh", "Rh", "Rh", "Rh", "Rh", "Rh", "Rh", "Rh", "Rh", "Rh", "Ge", "Rh", "Rh", "Rh", "Rh", "Rh", "Rh", "Rh", "Rh", "Rh", "Rh", "Rh", "Rh", "Rh", "Rh", "Rh", "Rh", "Rh", "Rh", "Rh", "Rh", "Rh", "Rh", "Rh", "Rh", "Rh", "Rh", "Rh", "Rh", "Rh"], "cell": [[8.060381, 0.0, 0.0], [0.0, 8.060381, 0.0], [0.0, 0.0, 20.782022]], "positions": [[3.361755, 7.586771, 16.059294], [4.702941, 1.885023, 16.628004], [3.37308, 4.063977, 17.318276], [4.702941, 6.309438, 17.975315], [3.361519, 0.504009, 18.563429], [4.702941, 2.701113, 19.193808], [3.361771, 4.938199, 19.848319], [4.702941, 7.213104, 20.454209], [0.672751, 1.378401, 0.323211], [2.013628, 3.599338, 0.958063], [0.672751, 5.847362, 1.56205], [2.016073, 0.03586, 2.212335], [0.672751, 2.22133, 2.877643], [2.018196, 4.554732, 3.478154], [0.672751, 6.711941, 4.014488], [2.015428, 2.663507, 5.107832], [2.00121, 5.430741, 15.501089], [3.360935, 1.385072, 14.408138], [2.014834, 3.540298, 13.849893], [3.354552, 5.875927, 13.267986], [2.01719, 8.067369, 12.594713], [3.361114, 2.255366, 11.939353], [2.015497, 4.503683, 11.345516], [3.360232, 6.723777, 10.712219], [2.016645, 0.886679, 10.063141], [3.360398, 3.163641, 9.455465], [2.016217, 5.385415, 8.803049], [3.359781, 7.602689, 8.168393], [2.016457, 1.794668, 7.580886], [3.35948, 4.04121, 6.921867], [2.016107, 6.22371, 6.238571], [3.360032, 0.510211, 5.668534], [6.044127, 7.586771, 16.059294], [7.395319, 1.869814, 16.638756], [6.032802, 4.063977, 17.318276], [7.390187, 6.310258, 17.979919], [6.044363, 0.504009, 18.563429], [7.391562, 2.728554, 19.198355], [6.044112, 4.938199, 19.848319], [7.391604, 7.217588, 20.46006], [3.357847, 1.379121, 0.328923], [4.702941, 3.595211, 0.958804], [3.357964, 5.843205, 1.550099], [4.702941, 0.038038, 2.191848], [3.359498, 2.217913, 2.88411], [4.702941, 4.555008, 3.473442], [3.362859, 6.715387, 4.0155], [4.702941, 2.665003, 5.107992], [4.702941, 5.450502, 15.498935], [6.044947, 1.385072, 14.408138], [4.702941, 3.549443, 13.872892], [6.051331, 5.875927, 13.267986], [4.702941, 8.066223, 12.593937], [6.044769, 2.255366, 11.939353], [4.702941, 4.506604, 11.352841], [6.045651, 6.723777, 10.712219], [4.702941, 0.886996, 10.064382], [6.045484, 3.163641, 9.455465], [4.702941, 5.385147, 8.803574], [6.046101, 7.602689, 8.168393], [4.702941, 1.795082, 7.582139], [6.046402, 4.04121, 6.921867], [4.702941, 6.222454, 6.238273], [6.04585, 0.510211, 5.668534], [0.672751, 7.59358, 16.066913], [2.010563, 1.869814, 16.638756], [0.672751, 4.029083, 17.256085], [2.015695, 6.310258, 17.979919], [0.672751, 0.503046, 18.567517], [2.014321, 2.728554, 19.198355], [0.672751, 4.941905, 19.836311], [2.014278, 7.217588, 20.46006], [6.048036, 1.379121, 0.328923], [7.392254, 3.599338, 0.958063], [6.047918, 5.843205, 1.550099], [7.38981, 0.03586, 2.212335], [6.046385, 2.217913, 2.88411], [7.387687, 4.554732, 3.478154], [6.043023, 6.715387, 4.0155], [7.390454, 2.663507, 5.107832], [7.404673, 5.430741, 15.501089], [0.672751, 1.379868, 14.402293], [7.391049, 3.540298, 13.849893], [0.672751, 5.881201, 13.268047], [7.388692, 8.067369, 12.594713], [0.672751, 2.254151, 11.935106], [7.390385, 4.503683, 11.345516], [0.672751, 6.724369, 10.70867], [7.389237, 0.886679, 10.063141], [0.672751, 3.162618, 9.452135], [7.389665, 5.385415, 8.803049], [0.672751, 7.603142, 8.168275], [7.389425, 1.794668, 7.580886], [0.672751, 4.04128, 6.921034], [7.389775, 6.22371, 6.238571], [0.672751, 0.508011, 5.66848]]}, "relaxed_by_dft_angstrom": {"symbols": ["Rh", "Rh", "Rh", "Rh", "Rh", "Rh", "Rh", "Rh", "Rh", "Rh", "Rh", "Rh", "Rh", "Rh", "Rh", "Rh", "Rh", "Rh", "Rh", "Rh", "Rh", "Rh", "Rh", "Rh", "Rh", "Rh", "Rh", "Rh", "Rh", "Rh", "Rh", "Rh", "Rh", "Rh", "Rh", "Rh", "Rh", "Rh", "Rh", "Rh", "Rh", "Rh", "Rh", "Rh", "Rh", "Rh", "Rh", "Rh", "Rh", "Rh", "Rh", "Rh", "Rh", "Rh", "Rh", "Rh", "Rh", "Rh", "Rh", "Rh", "Rh", "Rh", "Rh", "Rh", "Rh", "Rh", "Ge", "Rh", "Rh", "Rh", "Rh", "Rh", "Rh", "Rh", "Rh", "Rh", "Rh", "Rh", "Rh", "Rh", "Rh", "Rh", "Rh", "Rh", "Rh", "Rh", "Rh", "Rh", "Rh", "Rh", "Rh", "Rh", "Rh", "Rh", "Rh", "Rh"], "cell": [[8.060381, 0.0, 0.0], [0.0, 8.060381, 0.0], [0.0, 0.0, 20.782022]], "positions": [[3.363382, 7.586559, 16.060451], [4.702941, 1.884651, 16.624464], [3.373546, 4.063968, 17.324568], [4.702941, 6.308628, 17.97078], [3.362473, 0.50344, 18.560845], [4.702941, 2.694985, 19.19255], [3.361841, 4.938149, 19.845496], [4.702941, 7.211238, 20.455621], [0.672751, 1.376738, 0.325638], [2.01136, 3.598471, 0.955675], [0.672751, 5.847971, 1.566338], [2.015686, 0.035209, 2.213997], [0.672751, 2.225988, 2.877224], [2.018624, 4.553709, 3.474235], [0.672751, 6.712161, 4.015165], [2.01558, 2.66507, 5.108309], [1.994146, 5.419627, 15.509064], [3.361602, 1.388449, 14.407684], [2.016034, 3.540756, 13.84356], [3.351941, 5.876876, 13.275516], [2.018169, 8.066725, 12.596493], [3.363185, 2.254211, 11.937464], [2.015513, 4.504756, 11.344449], [3.359385, 6.72353, 10.715683], [2.016823, 0.887062, 10.063561], [3.360641, 3.163884, 9.454401], [2.016719, 5.38527, 8.80398], [3.358994, 7.602715, 8.168715], [2.016271, 1.794005, 7.580893], [3.358685, 4.043154, 6.922226], [2.016546, 6.223563, 6.237285], [3.359984, 0.512036, 5.666853], [6.042501, 7.586559, 16.060451], [7.40361, 1.879739, 16.632915], [6.032336, 4.063968, 17.324568], [7.388212, 6.314302, 17.977974], [6.04341, 0.50344, 18.560845], [7.392081, 2.726287, 19.194148], [6.044042, 4.938149, 19.845496], [7.393525, 7.217072, 20.458794], [3.359363, 1.375385, 0.330447], [4.702941, 3.594404, 0.957457], [3.357424, 5.842317, 1.548528], [4.702941, 0.038222, 2.196845], [3.357893, 2.219947, 2.883828], [4.702941, 4.553736, 3.469729], [3.365094, 6.713621, 4.015939], [4.702941, 2.669253, 5.109643], [4.702941, 5.441486, 15.502886], [6.04428, 1.388449, 14.407684], [4.702941, 3.546741, 13.868401], [6.053942, 5.876876, 13.275516], [4.702941, 8.062066, 12.598772], [6.042697, 2.254211, 11.937464], [4.702941, 4.508858, 11.353822], [6.046498, 6.72353, 10.715683], [4.702941, 0.884613, 10.064129], [6.045241, 3.163884, 9.454401], [4.702941, 5.385424, 8.805287], [6.046889, 7.602715, 8.168715], [4.702941, 1.79495, 7.582414], [6.047197, 4.043154, 6.922226], [4.702941, 6.223787, 6.240684], [6.045899, 0.512036, 5.666853], [0.672751, 7.591127, 16.054537], [2.002272, 1.879739, 16.632915], [0.672751, 4.03248, 17.273459], [2.017671, 6.314302, 17.977974], [0.672751, 0.504832, 18.562734], [2.013801, 2.726287, 19.194148], [0.672751, 4.943238, 19.829794], [2.012357, 7.217072, 20.458794], [6.04652, 1.375385, 0.330447], [7.394523, 3.598471, 0.955675], [6.048458, 5.842317, 1.548528], [7.390197, 0.035209, 2.213997], [6.04799, 2.219947, 2.883828], [7.387259, 4.553709, 3.474235], [6.040788, 6.713621, 4.015939], [7.390303, 2.66507, 5.108309], [7.411736, 5.419627, 15.509064], [0.672751, 1.384355, 14.398066], [7.389848, 3.540756, 13.84356], [0.672751, 5.887412, 13.278423], [7.387714, 8.066725, 12.596493], [0.672751, 2.253652, 11.934783], [7.39037, 4.504756, 11.344449], [0.672751, 6.72367, 10.709849], [7.38906, 0.887062, 10.063561], [0.672751, 3.16241, 9.45126], [7.389163, 5.38527, 8.80398], [0.672751, 7.602905, 8.171173], [7.389611, 1.794005, 7.580893], [0.672751, 4.043336, 6.920385], [7.389337, 6.223563, 6.237285], [0.672751, 0.50801, 5.668859]]}}, {"cell": "clean Σ5(100) twist boundary", "k_mesh": [4, 4, 2], "energy_eV": -641516.1895458375, "stress_GPa": [[0.8023, 0.0, -0.0], [0.0, 0.8023, -0.0], [-0.0, -0.0, -0.1472]], "total_site_moment_bohr_magnetons": 0.0, "start_made_by": "relaxation in the learned potential PET-OMat", "start_angstrom": {"symbols": ["Rh", "Rh", "Rh", "Rh", "Rh", "Rh", "Rh", "Rh", "Rh", "Rh", "Rh", "Rh", "Rh", "Rh", "Rh", "Rh", "Rh", "Rh", "Rh", "Rh", "Rh", "Rh", "Rh", "Rh", "Rh", "Rh", "Rh", "Rh", "Rh", "Rh", "Rh", "Rh", "Rh", "Rh", "Rh", "Rh", "Rh", "Rh", "Rh", "Rh", "Rh", "Rh", "Rh", "Rh", "Rh", "Rh", "Rh", "Rh", "Rh", "Rh", "Rh", "Rh", "Rh", "Rh", "Rh", "Rh", "Rh", "Rh", "Rh", "Rh", "Rh", "Rh", "Rh", "Rh", "Rh", "Rh", "Rh", "Rh", "Rh", "Rh", "Rh", "Rh", "Rh", "Rh", "Rh", "Rh", "Rh", "Rh", "Rh", "Rh", "Rh", "Rh", "Rh", "Rh", "Rh", "Rh", "Rh", "Rh", "Rh", "Rh", "Rh", "Rh", "Rh", "Rh", "Rh", "Rh", "Rh", "Rh", "Rh", "Rh"], "cell": [[8.060381, -2.686794, 0.0], [2.686794, 8.060381, 0.0], [0.0, 0.0, 19.503282]], "positions": [[8.083359, 2.701958, 15.791338], [2.668111, 2.695696, 15.791338], [2.692072, 5.36479, 15.791338], [8.062528, -2.67476, 15.519738], [8.059397, 0.032864, 15.791338], [9.422802, 4.045449, 17.599945], [4.035563, 4.025347, 17.599945], [6.715907, 1.372307, 17.599945], [1.328668, 1.352205, 17.599945], [1.345544, 4.042224, 17.627482], [0.002148, 0.012033, 0.010569], [8.048191, 0.004111, 0.010569], [8.054606, 2.713164, 0.010569], [2.696864, 2.68449, 0.010569], [2.703279, 5.393543, 0.010569], [1.328668, 1.352205, 1.924476], [1.345544, 4.042224, 1.896938], [9.422802, 4.045449, 1.924476], [4.035563, 4.025347, 1.924476], [6.715907, 1.372307, 1.924476], [2.668111, 2.695696, 3.733082], [2.692072, 5.36479, 3.733082], [5.375735, 2.698827, 4.004682], [8.059397, 0.032864, 3.733082], [8.083359, 2.701958, 3.733082], [2.972624, 6.206444, 13.484723], [7.778846, -0.80879, 13.484723], [7.241705, 2.98251, 13.484723], [9.405925, 1.35543, 13.756323], [3.509765, 2.415144, 13.484723], [7.537876, 1.098317, 11.676117], [1.602657, 2.174174, 11.676117], [9.148812, 3.22348, 11.676117], [3.213594, 4.299337, 11.676117], [5.375735, 2.698827, 11.64858], [9.405925, 1.35543, 9.76221], [3.480039, 2.423431, 9.76221], [2.964337, 6.176718, 9.76221], [7.787133, -0.779064, 9.76221], [7.271431, 2.974223, 9.76221], [3.213594, 4.299337, 7.848304], [8.062528, -2.67476, 7.875841], [7.537876, 1.098317, 7.848304], [1.602657, 2.174174, 7.848304], [9.148812, 3.22348, 7.848304], [7.778846, -0.80879, 6.039697], [7.241705, 2.98251, 6.039697], [9.405925, 1.35543, 5.768097], [3.509765, 2.415144, 6.039697], [2.972624, 6.206444, 6.039697], [2.709772, 0.015165, 15.791338], [8.041698, 5.382489, 15.791338], [5.378866, -0.008797, 15.791338], [5.375735, 2.698827, 15.519738], [5.372603, 5.406451, 15.791338], [4.049214, 1.358655, 17.599945], [6.722357, -1.34824, 17.599945], [4.029113, 6.745894, 17.599945], [6.702255, 4.038999, 17.599945], [4.032338, -1.331364, 17.627482], [5.375735, 2.698827, 0.010569], [5.361397, 5.377698, 0.010569], [2.681018, 0.026371, 0.010569], [8.070451, 5.371283, 0.010569], [5.390072, 0.019956, 0.010569], [6.702255, 4.038999, 1.924476], [4.032338, -1.331364, 1.896938], [4.049214, 1.358655, 1.924476], [6.722357, -1.34824, 1.924476], [4.029113, 6.745894, 1.924476], [8.041698, 5.382489, 3.733082], [5.378866, -0.008797, 3.733082], [8.062528, -2.67476, 4.004682], [5.372603, 5.406451, 3.733082], [2.709772, 0.015165, 3.733082], [5.659418, 0.832857, 13.484723], [5.092052, 4.564797, 13.484723], [1.868117, 0.295716, 13.484723], [4.032338, -1.331364, 13.756323], [8.883352, 5.101938, 13.484723], [4.851082, 6.471904, 11.676117], [6.976245, 4.860968, 11.676117], [3.775225, 0.536686, 11.676117], [5.900388, -1.07425, 11.676117], [8.062528, -2.67476, 11.64858], [4.032338, -1.331364, 9.76221], [8.853626, 5.110225, 9.76221], [5.65113, 0.803131, 9.76221], [5.100339, 4.594523, 9.76221], [1.897844, 0.287429, 9.76221], [5.900388, -1.07425, 7.848304], [5.375735, 2.698827, 7.875841], [4.851082, 6.471904, 7.848304], [6.976245, 4.860968, 7.848304], [3.775225, 0.536686, 7.848304], [5.092052, 4.564797, 6.039697], [1.868117, 0.295716, 6.039697], [4.032338, -1.331364, 5.768097], [8.883352, 5.101938, 6.039697], [5.659418, 0.832857, 6.039697]]}, "relaxed_by_dft_angstrom": {"symbols": ["Rh", "Rh", "Rh", "Rh", "Rh", "Rh", "Rh", "Rh", "Rh", "Rh", "Rh", "Rh", "Rh", "Rh", "Rh", "Rh", "Rh", "Rh", "Rh", "Rh", "Rh", "Rh", "Rh", "Rh", "Rh", "Rh", "Rh", "Rh", "Rh", "Rh", "Rh", "Rh", "Rh", "Rh", "Rh", "Rh", "Rh", "Rh", "Rh", "Rh", "Rh", "Rh", "Rh", "Rh", "Rh", "Rh", "Rh", "Rh", "Rh", "Rh", "Rh", "Rh", "Rh", "Rh", "Rh", "Rh", "Rh", "Rh", "Rh", "Rh", "Rh", "Rh", "Rh", "Rh", "Rh", "Rh", "Rh", "Rh", "Rh", "Rh", "Rh", "Rh", "Rh", "Rh", "Rh", "Rh", "Rh", "Rh", "Rh", "Rh", "Rh", "Rh", "Rh", "Rh", "Rh", "Rh", "Rh", "Rh", "Rh", "Rh", "Rh", "Rh", "Rh", "Rh", "Rh", "Rh", "Rh", "Rh", "Rh", "Rh"], "cell": [[8.060381, -2.686794, 0.0], [2.686794, 8.060381, 0.0], [0.0, 0.0, 19.503282]], "positions": [[8.09272, 2.694908, 15.78222], [2.65875, 2.702746, 15.78222], [2.685023, 5.35543, 15.78222], [8.062528, -2.674761, 15.528626], [8.066447, 0.042224, 15.78222], [9.417969, 4.045945, 17.601695], [4.03606, 4.030181, 17.601695], [6.71541, 1.367473, 17.601695], [1.333501, 1.351709, 17.601695], [1.345544, 4.042224, 17.639641], [0.002147, 0.012033, 0.010569], [8.04953, 7.3e-05, 0.010569], [8.050569, 2.711825, 0.010569], [2.700901, 2.685829, 0.010569], [2.701939, 5.397581, 0.010569], [1.333501, 1.351709, 1.922726], [1.345544, 4.042224, 1.884779], [9.417969, 4.045945, 1.922726], [4.03606, 4.030181, 1.922726], [6.71541, 1.367473, 1.922726], [2.65875, 2.702746, 3.7422], [2.685023, 5.35543, 3.7422], [5.375735, 2.698827, 3.995795], [8.066447, 0.042224, 3.7422], [8.09272, 2.694908, 3.7422], [2.9726, 6.218163, 13.493841], [7.778869, -0.820509, 13.493841], [7.229986, 2.982486, 13.493841], [9.405925, 1.35543, 13.747436], [3.521483, 2.415168, 13.493841], [7.535373, 1.094152, 11.674367], [1.606822, 2.171672, 11.674367], [9.144648, 3.225982, 11.674367], [3.216097, 4.303502, 11.674367], [5.375735, 2.698827, 11.63642], [9.405925, 1.35543, 9.76221], [3.477612, 2.426925, 9.76221], [2.960843, 6.174292, 9.76221], [7.790626, -0.776638, 9.76221], [7.273857, 2.970729, 9.76221], [3.216097, 4.303502, 7.850054], [8.062528, -2.674761, 7.888], [7.535373, 1.094152, 7.850054], [1.606822, 2.171672, 7.850054], [9.144648, 3.225982, 7.850054], [7.778869, -0.820509, 6.030579], [7.229986, 2.982486, 6.030579], [9.405925, 1.35543, 5.776985], [3.521483, 2.415168, 6.030579], [2.9726, 6.218163, 6.030579], [2.719132, 0.008115, 15.78222], [8.032337, 5.389539, 15.78222], [5.371816, -0.018158, 15.78222], [5.375735, 2.698827, 15.528626], [5.379654, 5.415812, 15.78222], [4.044381, 1.359152, 17.601695], [6.722853, -1.343407, 17.601695], [4.028616, 6.741061, 17.601695], [6.707088, 4.038502, 17.601695], [4.032338, -1.331364, 17.639641], [5.375735, 2.698827, 0.010569], [5.362737, 5.373661, 0.010569], [2.676981, 0.025032, 0.010569], [8.074489, 5.372622, 0.010569], [5.388733, 0.023993, 0.010569], [6.707088, 4.038502, 1.922726], [4.032338, -1.331364, 1.884779], [4.044381, 1.359152, 1.922726], [6.722853, -1.343407, 1.922726], [4.028616, 6.741061, 1.922726], [8.032337, 5.389539, 3.7422], [5.371816, -0.018158, 3.7422], [8.062528, -2.674761, 3.995795], [5.379654, 5.415812, 3.7422], [2.719132, 0.008115, 3.7422], [5.659394, 0.844576, 13.493841], [5.092076, 4.553078, 13.493841], [1.856399, 0.295693, 13.493841], [4.032338, -1.331364, 13.747436], [8.895071, 5.101961, 13.493841], [4.84858, 6.46774, 11.674367], [6.98041, 4.858465, 11.674367], [3.77106, 0.539189, 11.674367], [5.90289, -1.070086, 11.674367], [8.062528, -2.674761, 11.63642], [4.032338, -1.331364, 9.76221], [8.8512, 5.113719, 9.76221], [5.647637, 0.800705, 9.76221], [5.103833, 4.596949, 9.76221], [1.90027, 0.283935, 9.76221], [5.90289, -1.070086, 7.850054], [5.375735, 2.698827, 7.888], [4.84858, 6.46774, 7.850054], [6.98041, 4.858465, 7.850054], [3.77106, 0.539189, 7.850054], [5.092076, 4.553078, 6.030579], [1.856399, 0.295693, 6.030579], [4.032338, -1.331364, 5.776985], [8.895071, 5.101961, 6.030579], [5.659394, 0.844576, 6.030579]]}}, {"cell": "Σ5(100) twist boundary with one Ge", "site": "in place of one Rh, 0.1 Å from site 1, with like sites only 2.46 Å apart, 10 neighbours at 2.41–2.78 Å and the next at 3.56", "energy_from_the_grain_eV": -0.582, "k_mesh": [4, 4, 2], "energy_eV": -639405.2281520781, "stress_GPa": [[0.6562, 0.0077, -0.2467], [0.0077, 0.8655, -0.3352], [-0.2467, -0.3352, 0.0311]], "total_site_moment_bohr_magnetons": 0.0, "start_made_by": "relaxation in the learned potential PET-OMat", "start_angstrom": {"symbols": ["Rh", "Rh", "Rh", "Rh", "Rh", "Rh", "Rh", "Rh", "Rh", "Rh", "Rh", "Rh", "Rh", "Rh", "Rh", "Rh", "Rh", "Rh", "Rh", "Rh", "Rh", "Rh", "Rh", "Rh", "Rh", "Rh", "Rh", "Rh", "Rh", "Rh", "Rh", "Rh", "Rh", "Rh", "Rh", "Rh", "Rh", "Rh", "Rh", "Rh", "Rh", "Rh", "Rh", "Rh", "Rh", "Rh", "Rh", "Rh", "Rh", "Rh", "Rh", "Rh", "Rh", "Rh", "Rh", "Rh", "Rh", "Rh", "Rh", "Rh", "Rh", "Rh", "Rh", "Rh", "Rh", "Rh", "Rh", "Rh", "Rh", "Rh", "Rh", "Rh", "Rh", "Rh", "Ge", "Rh", "Rh", "Rh", "Rh", "Rh", "Rh", "Rh", "Rh", "Rh", "Rh", "Rh", "Rh", "Rh", "Rh", "Rh", "Rh", "Rh", "Rh", "Rh", "Rh", "Rh", "Rh", "Rh", "Rh", "Rh"], "cell": [[8.060381, -2.686794, 0.0], [2.686794, 8.060381, 0.0], [0.0, 0.0, 19.503282]], "positions": [[8.086398, 2.676264, 15.788738], [2.651775, 2.684451, 15.782346], [2.678463, 5.34403, 15.782894], [8.058043, -2.68295, 15.535122], [8.060937, 0.027719, 15.793323], [9.405437, 4.033664, 17.609031], [4.028785, 4.014171, 17.601676], [6.714192, 1.343043, 17.613043], [1.327564, 1.334713, 17.60926], [1.347191, 4.028022, 17.647531], [-0.004179, -0.010742, 0.015884], [8.03735, -0.016292, 0.014192], [8.04361, 2.693567, 0.015514], [2.695694, 2.663662, 0.017894], [2.685963, 5.367717, 0.009115], [1.325188, 1.326915, 1.927458], [1.346813, 4.017293, 1.888833], [9.408447, 4.026525, 1.926107], [4.022725, 4.007551, 1.945676], [6.702995, 1.342332, 1.925262], [2.621818, 2.663792, 3.788241], [2.672765, 5.332655, 3.754364], [5.369175, 2.677054, 3.995979], [8.059062, 0.025718, 3.735908], [8.080894, 2.669917, 3.739635], [2.979342, 6.239152, 13.502015], [7.784467, -0.799256, 13.494751], [7.23728, 3.007328, 13.500753], [9.409251, 1.370151, 13.752174], [3.529325, 2.441276, 13.49429], [7.539652, 1.118015, 11.678385], [1.613335, 2.196092, 11.678912], [9.154198, 3.248984, 11.679167], [3.222725, 4.327628, 11.678306], [5.384822, 2.726111, 11.638525], [9.41417, 1.382043, 9.765729], [3.484697, 2.451356, 9.766279], [2.97079, 6.204379, 9.765181], [7.800102, -0.750577, 9.765153], [7.287796, 2.998624, 9.768005], [3.225725, 4.337475, 7.862072], [8.077817, -2.644492, 7.884448], [7.543735, 1.119531, 7.854659], [1.615589, 2.200929, 7.851526], [9.157347, 3.25429, 7.853466], [7.780791, -0.796198, 6.033504], [7.237544, 3.012813, 6.032121], [9.409331, 1.376405, 5.796612], [3.555718, 2.460926, 6.057611], [2.986773, 6.242737, 6.025542], [2.713284, -0.010349, 15.790678], [8.023664, 5.371853, 15.785623], [5.365801, -0.03188, 15.783573], [5.372628, 2.687829, 15.534437], [5.373566, 5.401346, 15.79053], [4.037817, 1.342254, 17.60816], [6.714899, -1.359608, 17.604045], [4.020041, 6.723961, 17.609678], [6.693605, 4.013898, 17.61015], [4.025116, -1.35137, 17.648467], [5.369172, 2.687473, 0.011131], [5.3479, 5.357102, 0.021487], [2.667534, 0.00581, 0.019816], [8.072498, 5.349464, 0.012522], [5.375914, 0.007014, 0.017787], [6.690601, 4.015484, 1.926222], [4.027615, -1.354711, 1.877971], [4.033898, 1.340123, 1.934461], [6.712563, -1.364393, 1.926132], [4.016277, 6.727829, 1.939957], [8.021204, 5.364035, 3.752137], [5.379902, -0.043104, 3.76526], [8.038622, -2.698401, 3.977816], [5.382896, 5.393868, 3.754089], [2.757021, -0.039117, 3.739795], [5.664234, 0.865753, 13.501237], [5.099139, 4.574917, 13.492974], [1.863871, 0.321707, 13.503627], [4.037228, -1.317401, 13.751899], [8.903008, 5.126242, 13.496263], [4.856047, 6.492792, 11.680458], [6.992183, 4.884064, 11.676134], [3.777828, 0.564454, 11.678837], [5.909701, -1.046632, 11.678328], [8.073018, -2.649557, 11.642269], [4.039742, -1.299793, 9.763956], [8.867222, 5.141034, 9.763754], [5.655552, 0.827904, 9.767288], [5.112267, 4.629093, 9.768375], [1.908658, 0.309021, 9.761852], [5.913024, -1.042698, 7.853885], [5.39257, 2.729181, 7.904896], [4.858965, 6.509266, 7.839517], [6.993447, 4.886824, 7.86234], [3.772058, 0.56851, 7.847099], [5.106969, 4.581297, 6.056661], [1.871645, 0.352491, 5.944156], [4.032397, -1.311085, 5.775284], [8.903625, 5.128447, 6.041711], [5.66412, 0.875311, 6.041921]]}, "relaxed_by_dft_angstrom": {"symbols": ["Rh", "Rh", "Rh", "Rh", "Rh", "Rh", "Rh", "Rh", "Rh", "Rh", "Rh", "Rh", "Rh", "Rh", "Rh", "Rh", "Rh", "Rh", "Rh", "Rh", "Rh", "Rh", "Rh", "Rh", "Rh", "Rh", "Rh", "Rh", "Rh", "Rh", "Rh", "Rh", "Rh", "Rh", "Rh", "Rh", "Rh", "Rh", "Rh", "Rh", "Rh", "Rh", "Rh", "Rh", "Rh", "Rh", "Rh", "Rh", "Rh", "Rh", "Rh", "Rh", "Rh", "Rh", "Rh", "Rh", "Rh", "Rh", "Rh", "Rh", "Rh", "Rh", "Rh", "Rh", "Rh", "Rh", "Rh", "Rh", "Rh", "Rh", "Rh", "Rh", "Rh", "Rh", "Ge", "Rh", "Rh", "Rh", "Rh", "Rh", "Rh", "Rh", "Rh", "Rh", "Rh", "Rh", "Rh", "Rh", "Rh", "Rh", "Rh", "Rh", "Rh", "Rh", "Rh", "Rh", "Rh", "Rh", "Rh", "Rh"], "cell": [[8.060381, -2.686794, 0.0], [2.686794, 8.060381, 0.0], [0.0, 0.0, 19.503282]], "positions": [[8.080592, 2.671105, 15.790379], [2.648969, 2.678199, 15.780983], [2.673905, 5.33986, 15.780546], [8.054935, -2.684039, 15.542415], [8.054361, 0.023964, 15.796157], [9.403868, 4.02638, 17.607381], [4.02358, 4.008572, 17.602281], [6.706936, 1.343917, 17.613554], [1.321839, 1.331167, 17.610806], [1.340316, 4.021941, 17.647111], [-0.011704, -0.017468, 0.016871], [8.028779, -0.018253, 0.015754], [8.039874, 2.690219, 0.015883], [2.688463, 2.659276, 0.018615], [2.680288, 5.358074, 0.010433], [1.316534, 1.321714, 1.922988], [1.343414, 4.010999, 1.894446], [9.406158, 4.021991, 1.92788], [4.015713, 3.997862, 1.950348], [6.696043, 1.340596, 1.927417], [2.614016, 2.640929, 3.797602], [2.665978, 5.328685, 3.758564], [5.360008, 2.663651, 3.993186], [8.052773, 0.017339, 3.734625], [8.076132, 2.662554, 3.738735], [2.982672, 6.241555, 13.50461], [7.787587, -0.792723, 13.4939], [7.243249, 3.012853, 13.500501], [9.409995, 1.373192, 13.747757], [3.532499, 2.449472, 13.493861], [7.54424, 1.122926, 11.678987], [1.617058, 2.2002, 11.678785], [9.159537, 3.254022, 11.678242], [3.227155, 4.332553, 11.675518], [5.388354, 2.732595, 11.638217], [9.418545, 1.387357, 9.763912], [3.487231, 2.454328, 9.76751], [2.975794, 6.213393, 9.764657], [7.803494, -0.748136, 9.761423], [7.294363, 3.002622, 9.767909], [3.233926, 4.345815, 7.869136], [8.088304, -2.637227, 7.871771], [7.549502, 1.127764, 7.856649], [1.617765, 2.206013, 7.848864], [9.16348, 3.261832, 7.852242], [7.776608, -0.780775, 6.037608], [7.244441, 3.02028, 6.030729], [9.41496, 1.376833, 5.804275], [3.561883, 2.476211, 6.066647], [2.995112, 6.241046, 6.024613], [2.706886, -0.015703, 15.794751], [8.022021, 5.36722, 15.783969], [5.363423, -0.033449, 15.785915], [5.371723, 2.686041, 15.536515], [5.370398, 5.394802, 15.792885], [4.033635, 1.339172, 17.610407], [6.709745, -1.363118, 17.606974], [4.015078, 6.717979, 17.611676], [6.691722, 4.012146, 17.611042], [4.021239, -1.355006, 17.647713], [5.362955, 2.684555, 0.016648], [5.344857, 5.350718, 0.020942], [2.663309, 0.001314, 0.016159], [8.069697, 5.343605, 0.012065], [5.370373, 0.002755, 0.021167], [6.684541, 4.013294, 1.928146], [4.021133, -1.363885, 1.879657], [4.028811, 1.331243, 1.937416], [6.705796, -1.371582, 1.925583], [4.008602, 6.721422, 1.936616], [8.011756, 5.354872, 3.758295], [5.379922, -0.047054, 3.767739], [8.0419, -2.705563, 3.975349], [5.371265, 5.387437, 3.758065], [2.743818, -0.058592, 3.707648], [5.667389, 0.869097, 13.50389], [5.105012, 4.581193, 13.490652], [1.870204, 0.327717, 13.506257], [4.040857, -1.314267, 13.748172], [8.907327, 5.131079, 13.496695], [4.859392, 6.497327, 11.680529], [6.996454, 4.889368, 11.674801], [3.781074, 0.568869, 11.679156], [5.913917, -1.041153, 11.67818], [8.077624, -2.643689, 11.645085], [4.04465, -1.292681, 9.761382], [8.870161, 5.145543, 9.764362], [5.660662, 0.832403, 9.768248], [5.11781, 4.63448, 9.766998], [1.911952, 0.313494, 9.760595], [5.915392, -1.040795, 7.852946], [5.396318, 2.734556, 7.907873], [4.867282, 6.521048, 7.834918], [6.997422, 4.894398, 7.859685], [3.779955, 0.574306, 7.846443], [5.11559, 4.584142, 6.063721], [1.893049, 0.367629, 5.918951], [4.04002, -1.307591, 5.772351], [8.918759, 5.136251, 6.039857], [5.669583, 0.88348, 6.040489]]}}, {"cell": "Σ5(100) twist boundary with one Ge", "site": "in place of one Rh, 0.0 Å from site 3, with like sites only 2.67 Å apart, 12 neighbours at 2.61–2.79 Å and the next at 3.74", "energy_from_the_grain_eV": -0.096, "k_mesh": [4, 4, 2], "energy_eV": -639404.7423607319, "stress_GPa": [[0.7468, -0.0152, -0.0739], [-0.0152, 0.7508, -0.0647], [-0.0739, -0.0647, -0.203]], "total_site_moment_bohr_magnetons": 0.0, "start_made_by": "relaxation in the learned potential PET-OMat", "start_angstrom": {"symbols": ["Rh", "Rh", "Rh", "Rh", "Rh", "Rh", "Rh", "Rh", "Rh", "Rh", "Rh", "Rh", "Rh", "Rh", "Rh", "Rh", "Rh", "Ge", "Rh", "Rh", "Rh", "Rh", "Rh", "Rh", "Rh", "Rh", "Rh", "Rh", "Rh", "Rh", "Rh", "Rh", "Rh", "Rh", "Rh", "Rh", "Rh", "Rh", "Rh", "Rh", "Rh", "Rh", "Rh", "Rh", "Rh", "Rh", "Rh", "Rh", "Rh", "Rh", "Rh", "Rh", "Rh", "Rh", "Rh", "Rh", "Rh", "Rh", "Rh", "Rh", "Rh", "Rh", "Rh", "Rh", "Rh", "Rh", "Rh", "Rh", "Rh", "Rh", "Rh", "Rh", "Rh", "Rh", "Rh", "Rh", "Rh", "Rh", "Rh", "Rh", "Rh", "Rh", "Rh", "Rh", "Rh", "Rh", "Rh", "Rh", "Rh", "Rh", "Rh", "Rh", "Rh", "Rh", "Rh", "Rh", "Rh", "Rh", "Rh", "Rh"], "cell": [[8.060381, -2.686794, 0.0], [2.686794, 8.060381, 0.0], [0.0, 0.0, 19.503282]], "positions": [[8.089453, 2.694355, 15.787647], [2.650989, 2.696161, 15.787399], [2.682974, 5.352971, 15.785532], [8.063691, -2.675528, 15.534891], [8.064864, 0.042777, 15.782882], [9.416118, 4.046433, 17.603868], [4.038462, 4.027737, 17.601826], [6.711403, 1.36331, 17.604201], [1.334331, 1.353739, 17.604672], [1.343631, 4.042492, 17.642913], [0.007055, 0.013402, 0.007343], [8.047863, -0.001454, 0.014321], [8.049062, 2.715577, 0.015841], [2.697209, 2.679679, 0.010731], [2.696013, 5.393268, 0.009973], [1.33319, 1.34588, 1.928303], [1.348132, 4.036689, 1.88227], [9.444826, 4.057188, 1.937963], [4.026184, 4.035573, 1.930215], [6.718247, 1.374997, 1.928174], [2.654716, 2.700512, 3.748674], [2.680241, 5.357798, 3.744929], [5.373002, 2.711295, 4.004308], [8.068009, 0.042934, 3.744791], [8.09364, 2.690964, 3.735432], [2.972956, 6.223437, 13.498566], [7.779485, -0.816293, 13.496327], [7.228693, 2.989615, 13.500224], [9.405049, 1.359957, 13.751267], [3.520859, 2.421267, 13.497712], [7.535699, 1.100429, 11.680441], [1.60799, 2.177296, 11.679095], [9.145234, 3.232112, 11.679972], [3.215825, 4.309076, 11.679348], [5.376481, 2.70425, 11.641804], [9.406901, 1.362764, 9.767539], [3.480019, 2.431859, 9.76731], [2.962224, 6.181396, 9.767522], [7.791554, -0.769197, 9.767236], [7.27506, 2.97729, 9.76865], [3.217239, 4.309929, 7.856334], [8.066001, -2.666265, 7.893822], [7.535898, 1.104206, 7.856522], [1.609394, 2.179888, 7.858962], [9.146954, 3.232444, 7.855684], [7.782568, -0.808043, 6.040499], [7.233581, 2.996969, 6.034805], [9.403975, 1.367575, 5.778761], [3.521162, 2.423803, 6.037111], [2.971521, 6.224571, 6.037337], [2.724497, 0.004932, 15.786734], [8.032214, 5.391327, 15.786163], [5.375757, -0.010328, 15.788162], [5.365146, 2.705667, 15.536835], [5.378191, 5.416829, 15.781114], [4.04306, 1.359099, 17.604968], [6.723084, -1.343591, 17.603524], [4.027141, 6.740066, 17.602031], [6.7041, 4.037068, 17.603287], [4.027132, -1.329559, 17.640594], [5.370963, 2.702416, 0.011168], [5.356943, 5.37649, 0.014025], [2.679509, 0.018364, 0.0154], [8.067112, 5.372518, 0.001615], [5.392846, 0.024696, 0.012962], [6.699939, 4.0327, 1.929522], [4.047155, -1.339084, 1.892512], [4.046425, 1.359092, 1.926881], [6.720241, -1.361763, 1.930934], [4.018998, 6.74822, 1.937145], [8.039716, 5.383092, 3.745618], [5.379274, -0.015673, 3.745185], [8.088071, -2.65729, 4.029543], [5.379235, 5.420849, 3.750257], [2.731974, 0.005207, 3.750175], [5.659114, 0.849954, 13.498891], [5.092272, 4.558495, 13.495077], [1.857354, 0.300856, 13.498859], [4.033638, -1.326333, 13.751639], [8.895252, 5.108621, 13.49749], [4.848299, 6.473999, 11.678251], [6.981175, 4.864235, 11.678851], [3.772342, 0.544852, 11.679424], [5.902859, -1.064758, 11.678892], [8.062817, -2.668706, 11.640663], [4.033512, -1.324738, 9.766233], [8.852503, 5.120514, 9.767468], [5.648748, 0.807344, 9.767915], [5.10477, 4.603322, 9.767915], [1.902226, 0.290421, 9.768252], [5.905018, -1.062171, 7.854583], [5.377137, 2.705442, 7.892926], [4.850048, 6.472867, 7.856609], [6.982757, 4.864803, 7.854844], [3.773993, 0.544658, 7.852717], [5.091971, 4.558832, 6.037851], [1.861047, 0.304448, 6.039669], [4.034447, -1.325005, 5.785891], [8.90084, 5.107696, 6.037788], [5.663502, 0.854003, 6.031831]]}, "relaxed_by_dft_angstrom": {"symbols": ["Rh", "Rh", "Rh", "Rh", "Rh", "Rh", "Rh", "Rh", "Rh", "Rh", "Rh", "Rh", "Rh", "Rh", "Rh", "Rh", "Rh", "Ge", "Rh", "Rh", "Rh", "Rh", "Rh", "Rh", "Rh", "Rh", "Rh", "Rh", "Rh", "Rh", "Rh", "Rh", "Rh", "Rh", "Rh", "Rh", "Rh", "Rh", "Rh", "Rh", "Rh", "Rh", "Rh", "Rh", "Rh", "Rh", "Rh", "Rh", "Rh", "Rh", "Rh", "Rh", "Rh", "Rh", "Rh", "Rh", "Rh", "Rh", "Rh", "Rh", "Rh", "Rh", "Rh", "Rh", "Rh", "Rh", "Rh", "Rh", "Rh", "Rh", "Rh", "Rh", "Rh", "Rh", "Rh", "Rh", "Rh", "Rh", "Rh", "Rh", "Rh", "Rh", "Rh", "Rh", "Rh", "Rh", "Rh", "Rh", "Rh", "Rh", "Rh", "Rh", "Rh", "Rh", "Rh", "Rh", "Rh", "Rh", "Rh", "Rh"], "cell": [[8.060381, -2.686794, 0.0], [2.686794, 8.060381, 0.0], [0.0, 0.0, 19.503282]], "positions": [[8.084599, 2.694508, 15.788187], [2.653198, 2.696605, 15.788085], [2.683993, 5.353268, 15.786444], [8.06572, -2.673505, 15.542281], [8.063887, 0.043324, 15.783144], [9.41364, 4.046408, 17.603227], [4.0408, 4.028168, 17.602694], [6.711229, 1.359424, 17.606519], [1.334972, 1.358716, 17.60521], [1.345364, 4.045397, 17.641933], [-0.001875, 0.008997, 0.012654], [8.047118, -0.003238, 0.012169], [8.053138, 2.716019, 0.017889], [2.694001, 2.680775, 0.010992], [2.68995, 5.396232, 0.016492], [1.327365, 1.343776, 1.928857], [1.344367, 4.041472, 1.886683], [9.447824, 4.056461, 1.95889], [4.024279, 4.031882, 1.926138], [6.715665, 1.37431, 1.921913], [2.654523, 2.697806, 3.747832], [2.679482, 5.353549, 3.746727], [5.377533, 2.706334, 3.998751], [8.063746, 0.042419, 3.746824], [8.083675, 2.691964, 3.731808], [2.973232, 6.221796, 13.499569], [7.781689, -0.81568, 13.495876], [7.231614, 2.988635, 13.498526], [9.406249, 1.359938, 13.74725], [3.520727, 2.422049, 13.498089], [7.536516, 1.100658, 11.679634], [1.609639, 2.176606, 11.67762], [9.146718, 3.232625, 11.678796], [3.21797, 4.309621, 11.679071], [5.377344, 2.703841, 11.641641], [9.408423, 1.362531, 9.768435], [3.480996, 2.432592, 9.765632], [2.963994, 6.181335, 9.766371], [7.793168, -0.769515, 9.767854], [7.275258, 2.978341, 9.767071], [3.21847, 4.309469, 7.85453], [8.066012, -2.666078, 7.890336], [7.537094, 1.104343, 7.85589], [1.609178, 2.180951, 7.856659], [9.149887, 3.231151, 7.85522], [7.783686, -0.806735, 6.040291], [7.239197, 2.999517, 6.037223], [9.404102, 1.368992, 5.784661], [3.522068, 2.422771, 6.033282], [2.980635, 6.225164, 6.036797], [2.722569, 0.007503, 15.78897], [8.031192, 5.394269, 15.787471], [5.375515, -0.007746, 15.79021], [5.36501, 2.705362, 15.539485], [5.376338, 5.415728, 15.78303], [4.042494, 1.359379, 17.607312], [6.72209, -1.345379, 17.602973], [4.025067, 6.741652, 17.603676], [6.703766, 4.036553, 17.605397], [4.020856, -1.328499, 17.640185], [5.371195, 2.702896, 0.011372], [5.354015, 5.378145, 0.013851], [2.676836, 0.018752, 0.017697], [8.069675, 5.36618, 0.006255], [5.394034, 0.021178, 0.01167], [6.705648, 4.036763, 1.926681], [4.044755, -1.33555, 1.891461], [4.042683, 1.356816, 1.924852], [6.721157, -1.366251, 1.929138], [4.010295, 6.746691, 1.937627], [8.036124, 5.386687, 3.744706], [5.378389, -0.014936, 3.743701], [8.079938, -2.662598, 4.017542], [5.377343, 5.415292, 3.749546], [2.727255, 0.000838, 3.749855], [5.659005, 0.84961, 13.499228], [5.094616, 4.561407, 13.495301], [1.861147, 0.299576, 13.498087], [4.036402, -1.322889, 13.743151], [8.896325, 5.109361, 13.498854], [4.849443, 6.474049, 11.678433], [6.981664, 4.863743, 11.679005], [3.774754, 0.545047, 11.677975], [5.904778, -1.065089, 11.677876], [8.064358, -2.668298, 11.64149], [4.035259, -1.327165, 9.765302], [8.855086, 5.12049, 9.765791], [5.648829, 0.806973, 9.766343], [5.105551, 4.602532, 9.766713], [1.903811, 0.290771, 9.766716], [5.906937, -1.060259, 7.855413], [5.377518, 2.70492, 7.889527], [4.853321, 6.473239, 7.856888], [6.984064, 4.864162, 7.853546], [3.774041, 0.545721, 7.851685], [5.09278, 4.560873, 6.037356], [1.863047, 0.305675, 6.0393], [4.038412, -1.320835, 5.790449], [8.899077, 5.112508, 6.039171], [5.665467, 0.852246, 6.031901]]}}, {"cell": "Σ5(100) twist boundary with one Ge", "site": "in place of one Rh, 0.0 Å from site 2, 12 neighbours at 2.74–2.81 Å and the next at 3.79", "energy_from_the_grain_eV": -0.069, "k_mesh": [4, 4, 2], "energy_eV": -639404.7156623568, "stress_GPa": [[0.6236, 0.0, -0.0], [0.0, 0.6236, -0.0], [-0.0, -0.0, -0.3435]], "total_site_moment_bohr_magnetons": 0.0, "start_made_by": "relaxation in the learned potential PET-OMat", "start_angstrom": {"symbols": ["Rh", "Rh", "Rh", "Rh", "Rh", "Rh", "Rh", "Rh", "Rh", "Rh", "Rh", "Rh", "Rh", "Rh", "Rh", "Rh", "Rh", "Rh", "Rh", "Rh", "Rh", "Rh", "Rh", "Rh", "Rh", "Rh", "Rh", "Rh", "Rh", "Rh", "Rh", "Rh", "Rh", "Rh", "Rh", "Rh", "Rh", "Rh", "Rh", "Rh", "Rh", "Rh", "Rh", "Rh", "Rh", "Rh", "Rh", "Rh", "Rh", "Rh", "Rh", "Rh", "Rh", "Rh", "Rh", "Rh", "Rh", "Rh", "Rh", "Rh", "Rh", "Rh", "Rh", "Rh", "Rh", "Rh", "Rh", "Rh", "Rh", "Rh", "Rh", "Rh", "Rh", "Rh", "Rh", "Rh", "Rh", "Rh", "Rh", "Rh", "Rh", "Rh", "Rh", "Rh", "Rh", "Rh", "Rh", "Rh", "Rh", "Rh", "Rh", "Rh", "Rh", "Rh", "Rh", "Rh", "Rh", "Ge", "Rh", "Rh"], "cell": [[8.060381, -2.686794, 0.0], [2.686794, 8.060381, 0.0], [0.0, 0.0, 19.503282]], "positions": [[8.094025, 2.69826, 15.786195], [2.658879, 2.706333, 15.786195], [2.685622, 5.358311, 15.786195], [8.063245, -2.671292, 15.533769], [8.067282, 0.046281, 15.786195], [9.417056, 4.047886, 17.606043], [4.03525, 4.03528, 17.606043], [6.717655, 1.369311, 17.606043], [1.335849, 1.356705, 17.606043], [1.346261, 4.045693, 17.642489], [0.002864, 0.015502, 0.010011], [8.056442, -0.000722, 0.018029], [8.047023, 2.7091, 0.018029], [2.705881, 2.695492, 0.018029], [2.696462, 5.405313, 0.018029], [1.333413, 1.358563, 1.923654], [1.346261, 4.045693, 1.89458], [9.419492, 4.046029, 1.923654], [4.033392, 4.032844, 1.923654], [6.719513, 1.371748, 1.923654], [2.664346, 2.705404, 3.748518], [2.686552, 5.363777, 3.748518], [5.376452, 2.702296, 3.997026], [8.066352, 0.040814, 3.748518], [8.088558, 2.699189, 3.748518], [2.974349, 6.219856, 13.499163], [7.778554, -0.815264, 13.499163], [7.232479, 2.986988, 13.499163], [9.406642, 1.358899, 13.755484], [3.520424, 2.417604, 13.499163], [7.535609, 1.103416, 11.680367], [1.601745, 2.17466, 11.680367], [9.151159, 3.229932, 11.680367], [3.217296, 4.301176, 11.680367], [5.376452, 2.702296, 11.646381], [9.406642, 1.358899, 9.771847], [3.478443, 2.435037, 9.773471], [2.956917, 6.177875, 9.773471], [7.795986, -0.773283, 9.773471], [7.274461, 2.969555, 9.773471], [3.218774, 4.305694, 7.861362], [8.063245, -2.671292, 7.894403], [7.534131, 1.098898, 7.861362], [1.606262, 2.173181, 7.861362], [9.146642, 3.231411, 7.861362], [7.783889, -0.819178, 6.039858], [7.228566, 2.981652, 6.039858], [9.406642, 1.358899, 5.782882], [3.524337, 2.422939, 6.039858], [2.969014, 6.22377, 6.039858], [2.719763, 0.012016, 15.786609], [8.03314, 5.392576, 15.786609], [5.372966, -0.014603, 15.786609], [5.376452, 2.702296, 15.533769], [5.379939, 5.419195, 15.786609], [4.045269, 1.364115, 17.604308], [6.725063, -1.340109, 17.604308], [4.02784, 6.7447, 17.604308], [6.707634, 4.040477, 17.604308], [4.033055, -1.327895, 17.642182], [5.376452, 2.702296, 0.010011], [5.3601, 5.375857, 0.010633], [2.676426, 0.031855, 0.010633], [8.076479, 5.372737, 0.010633], [5.392804, 0.028735, 0.010633], [6.708115, 4.040312, 1.924316], [4.033055, -1.327895, 1.864937], [4.044788, 1.364279, 1.924316], [6.725228, -1.339627, 1.924316], [4.027675, 6.744219, 1.924316], [8.027995, 5.405754, 3.736377], [5.359787, -0.019748, 3.736377], [8.063245, -2.671292, 3.997026], [5.393118, 5.42434, 3.736377], [2.724908, -0.001162, 3.736377], [5.660091, 0.848983, 13.50003], [5.092814, 4.555609, 13.50003], [1.856179, 0.299142, 13.50003], [4.033055, -1.327895, 13.754345], [8.896726, 5.10545, 13.50003], [4.84875, 6.47042, 11.680845], [6.981916, 4.861386, 11.680845], [3.770989, 0.543205, 11.680845], [5.904154, -1.065828, 11.680845], [8.063245, -2.671292, 11.646381], [4.033055, -1.327895, 9.772794], [8.851976, 5.117356, 9.771789], [5.648186, 0.804233, 9.771789], [5.104719, 4.600358, 9.771789], [1.900928, 0.287236, 9.771789], [5.905507, -1.066509, 7.860594], [5.376452, 2.702296, 7.894403], [4.847397, 6.4711, 7.860594], [6.981236, 4.860034, 7.860594], [3.771669, 0.544558, 7.860594], [5.090108, 4.564971, 6.030904], [1.86554, 0.301847, 6.030904], [4.033055, -1.327895, 5.761867], [8.887365, 5.102744, 6.030904], [5.662797, 0.839621, 6.030904]]}, "relaxed_by_dft_angstrom": {"symbols": ["Rh", "Rh", "Rh", "Rh", "Rh", "Rh", "Rh", "Rh", "Rh", "Rh", "Rh", "Rh", "Rh", "Rh", "Rh", "Rh", "Rh", "Rh", "Rh", "Rh", "Rh", "Rh", "Rh", "Rh", "Rh", "Rh", "Rh", "Rh", "Rh", "Rh", "Rh", "Rh", "Rh", "Rh", "Rh", "Rh", "Rh", "Rh", "Rh", "Rh", "Rh", "Rh", "Rh", "Rh", "Rh", "Rh", "Rh", "Rh", "Rh", "Rh", "Rh", "Rh", "Rh", "Rh", "Rh", "Rh", "Rh", "Rh", "Rh", "Rh", "Rh", "Rh", "Rh", "Rh", "Rh", "Rh", "Rh", "Rh", "Rh", "Rh", "Rh", "Rh", "Rh", "Rh", "Rh", "Rh", "Rh", "Rh", "Rh", "Rh", "Rh", "Rh", "Rh", "Rh", "Rh", "Rh", "Rh", "Rh", "Rh", "Rh", "Rh", "Rh", "Rh", "Rh", "Rh", "Rh", "Rh", "Ge", "Rh", "Rh"], "cell": [[8.060381, -2.686794, 0.0], [2.686794, 8.060381, 0.0], [0.0, 0.0, 19.503282]], "positions": [[8.092136, 2.698711, 15.787134], [2.660768, 2.705881, 15.787134], [2.686074, 5.360199, 15.787134], [8.063246, -2.671292, 15.537709], [8.06683, 0.044393, 15.787134], [9.416056, 4.04858, 17.606038], [4.035943, 4.03628, 17.606038], [6.716961, 1.368312, 17.606038], [1.336848, 1.356012, 17.606038], [1.346262, 4.045693, 17.641438], [0.002864, 0.015502, 0.014256], [8.056148, 0.001498, 0.019754], [8.049241, 2.709393, 0.019754], [2.703663, 2.695198, 0.019754], [2.696756, 5.403094, 0.019754], [1.336007, 1.356472, 1.924974], [1.346262, 4.045693, 1.898107], [9.416897, 4.04812, 1.924974], [4.035482, 4.035439, 1.924974], [6.717422, 1.369153, 1.924974], [2.670328, 2.709122, 3.746958], [2.682833, 5.369759, 3.746958], [5.376452, 2.702296, 3.993744], [8.070071, 0.034833, 3.746958], [8.082576, 2.69547, 3.746958], [2.972445, 6.218041, 13.498528], [7.780459, -0.813449, 13.498528], [7.234294, 2.985083, 13.498528], [9.406642, 1.358899, 13.753498], [3.51861, 2.419509, 13.498528], [7.536023, 1.101052, 11.678908], [1.604108, 2.175074, 11.678908], [9.148796, 3.229518, 11.678908], [3.216881, 4.30354, 11.678908], [5.376452, 2.702296, 11.643827], [9.406642, 1.358899, 9.775573], [3.481894, 2.435305, 9.769264], [2.956649, 6.181325, 9.769264], [7.796255, -0.776734, 9.769264], [7.27101, 2.969287, 9.769264], [3.221097, 4.303407, 7.864254], [8.063246, -2.671292, 7.89041], [7.531807, 1.101184, 7.864254], [1.603976, 2.170857, 7.864254], [9.148928, 3.233734, 7.864254], [7.776174, -0.808113, 6.040181], [7.23963, 2.989368, 6.040181], [9.406642, 1.358899, 5.79256], [3.513274, 2.415224, 6.040181], [2.97673, 6.212705, 6.040181], [2.719719, 0.012814, 15.786376], [8.033185, 5.391778, 15.786376], [5.373764, -0.014559, 15.786376], [5.376452, 2.702296, 15.537709], [5.37914, 5.419151, 15.786376], [4.04619, 1.364454, 17.605273], [6.725403, -1.34103, 17.605273], [4.027501, 6.745621, 17.605273], [6.706714, 4.040138, 17.605273], [4.033055, -1.327895, 17.641422], [5.376452, 2.702296, 0.014256], [5.359173, 5.37647, 0.010285], [2.677039, 0.032781, 0.010285], [8.075865, 5.371811, 0.010285], [5.393731, 0.028122, 0.010285], [6.705775, 4.042969, 1.924304], [4.033055, -1.327895, 1.864946], [4.047129, 1.361622, 1.924304], [6.722572, -1.341968, 1.924304], [4.030332, 6.74656, 1.924304], [8.026742, 5.404239, 3.747038], [5.361303, -0.021002, 3.747038], [8.063246, -2.671292, 3.993744], [5.391601, 5.425594, 3.747038], [2.726162, 0.000353, 3.747038], [5.658497, 0.849206, 13.49903], [5.094407, 4.555385, 13.49903], [1.855954, 0.297548, 13.49903], [4.033055, -1.327895, 13.746533], [8.89695, 5.107044, 13.49903], [4.847464, 6.470803, 11.678596], [6.981532, 4.860101, 11.678596], [3.771372, 0.54449, 11.678596], [5.90544, -1.066212, 11.678596], [8.063246, -2.671292, 11.643827], [4.033055, -1.327895, 9.7703], [8.850482, 5.116687, 9.769414], [5.648854, 0.802738, 9.769414], [5.10405, 4.601853, 9.769414], [1.902422, 0.287905, 9.769414], [5.901358, -1.074245, 7.853096], [5.376452, 2.702296, 7.89041], [4.851546, 6.478837, 7.853096], [6.973499, 4.864183, 7.853096], [3.779405, 0.540409, 7.853096], [5.07996, 4.555498, 6.031627], [1.856066, 0.311994, 6.031627], [4.033055, -1.327895, 5.770456], [8.896838, 5.092598, 6.031627], [5.672944, 0.849094, 6.031627]]}}], "run_times": ["r²SCAN equation of state in the DFT code (1 atoms): 7 s on 16 vCPUs (AMD EPYC).", "vibrations with the learned potential PET-OMat (108 atoms): 112 s on 16 vCPUs (AMD EPYC).", "search for sites, and vibrations, with the learned potential PET-OMat, 4 runs (88 to 108 atoms): 92 to 223 s each on 16 vCPUs (AMD EPYC).", "r²SCAN relaxation, 14 runs (88 to 108 atoms): 40 to 430 s each on 16 vCPUs (AMD EPYC, Intel Xeon).", "search for the boundary's structure with the learned potential PET-OMat, 3 runs (88 to 100 atoms): 59 to 96 s each on 16 vCPUs (AMD EPYC)."]}